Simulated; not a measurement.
{"material": "MoN on GaAs(110)", "family": "semiconductors under one contact", "design": {"semiconductor": "GaAs", "face": "(110)", "contact": "MoN"}, "name": "MoN on GaAs(110)", "semiconductor": "GaAs", "semiconductor_face": "(110)", "contact": "MoN", "contact_structure": "rock salt", "contact_space_group": "Fm-3m", "spin": "none, so any magnetic order is left out", "terminating_element": null, "segregated_element": null, "method": "Periodic cells of alternating semiconductor and contact, each with two interfaces and its own orientation of the contact, which takes the strain. The learned potential PET-MAD chose each cell's endings and arrangement. Our DFT code then relaxed all but the semiconductor's middle in r²SCAN (PAW, 480 eV). A barrier joins r²SCAN's Fermi level to the bulk's HSE06 band edges through the electrostatic potential in that middle, with spin–orbit coupling in the valence edge. It and the interface energy are means of the cell's two interfaces. The interface energy is against the bulk semiconductor and a bulk supercell of the strained contact that is free to distort, at the chemical potentials given, which are in the middle of any range that is left free, and against the pure element for any added atoms. That supercell has the area in which the cell was searched, and is at least 8 Å thick. The interface energy with no reservoir has each cell at the potentials that favour it least, of those that the two crystals allow. A relaxation has settled once its forces are under 0.12 eV/Å and the next step promises under 0.03 eV, or once they are under 0.35 eV/Å and two steps have gained under 0.03 eV.", "check_against_measurements": {"summary": "The calculated electron barriers were compared with 84 published values, for cleanly laid metals and a few silicides on 16 semiconductors, and their difference between two semiconductors under one contact was 0.42 eV off (root mean square), or 0.38 eV without two partly finished cases. Diamond, SiC, GaN and ZnO were then set aside, as their barriers had been 0.6 to 1.2 eV off in separate checks of changing the contact, and on the other eleven it was 0.30 eV off, against 0.58 eV for predicting none, with barriers that were 0.16 eV too low on average, and nearly 0.4 eV on ZnS, ZnTe and CdTe. The difference between two contacts on one III–V crystal was worse than predicting none, and so was that between two nitrides or other such compounds on Si or Ge. On Ge, counting a later comparison, six of the seven contacts that were calculated under 0.35 eV measure 0.49 to 0.60. The ordered alloys, InAs, GaSb, AlSb, AlP, BP, BAs, BeTe, CdSe, the polar faces of CdS, compound contacts on any of these but Si and Ge, hole barriers, interface energies and the effect of changing the face are unchecked.", "properties": {"electron barrier": {"bar": "missed, with an error in a change of 0.42 eV, against a bar of 0.40 and 1.50 for predicting no change, once two partly finished cases are counted", "least_change_taken_as_resolved": "0.45 eV"}}, "failed": {"a barrier's change between two contacts on one III–V crystal": "an error in a change of 0.22 eV, against a bar of 0.40 and 0.17 for predicting no change", "a barrier's change between two nitrides or other such compounds on Si or Ge": "an error in a change of 0.36 eV, against a bar of 0.40 and 0.26 for predicting no change"}}, "notes": ["arsenic's chemical potential is against its layers as r²SCAN relaxed them, which lie much further apart than in grey arsenic", "every interface is clean and at 0 K; the search lets the outer 3 to 4 Å of each crystal mix, which for a reactive metal can take up most or all of the contact, as that may be only 11 Å thick", "the search is short and can miss the lowest arrangement, and the barriers have no image lowering or band bending", "the k-mesh is shifted to leave out the zone's centre, so states at a band's very edge aren't sampled; a negative barrier means that the Fermi level lies in the band, and its size is rough", "VASP supplied the band edges' small steps from the k-mesh to the true extrema, and the spin–orbit shift"], "caution": "Some of these results are doubtful; see the notes after them.", "electron_barrier_eV": 0.62, "hole_barrier_eV": 0.61, "hse06_band_gap_eV": 1.23, "interface_energy_J_per_m2": 1.24, "interface_energy_with_no_reservoir_J_per_m2": 1.28, "values_are": "means over the cells", "cells_without_a_result": 0, "barrier_standard_error_eV": 0.07, "barrier_standard_error_is": "from the 0.14 eV by which such a contact's cells usually scatter", "chemical_potentials_against_the_elements_eV": {"Ga": -0.45, "As": -0.45, "Mo": -0.08, "N": -0.08}, "cells": [{"contact_face": "(100)", "contact_strains_percent": [3.7, -2.2], "area_angstrom2": 113.7, "formula": "As75Ga75Mo83N86", "electron_barrier_eV": 0.61, "hole_barrier_eV": 0.61, "interface_energy_J_per_m2": 1.45, "rough_electron_barriers_at_the_semiconductors_upper_and_lower_faces_from_the_field_in_its_middle_eV": [0.69, 0.53], "k_mesh": [4, 2, 1], "largest_force_eV_per_angstrom": 0.104, "relaxation_settled": true, "thickest_mixed_layer_angstrom": 0.0, "contact_atoms": 169, "contact_atoms_over_3.6_angstrom_from_the_semiconductors": 127, "structure_from_the_learned_potential": {"lattice_angstrom": [[-8.019, 5.671, 0.0], [-4.01, -11.341, 0.0], [-1.661, -3.711, 46.244]], "species": ["N", "N", "N", "N", "N", "N", "N", "N", "N", "Mo", "Mo", "N", "Mo", "Mo", "Mo", "N", "N", "Mo", "Mo", "Mo", "Mo", "Mo", "Mo", "Mo", "Mo", "Mo", "Mo", "Mo", "Mo", "Mo", "N", "Mo", "N", "Mo", "N", "N", "N", "N", "N", "Mo", "Mo", "N", "N", "N", "N", "N", "Mo", "Mo", "N", "N", "Ga", "As", "As", "As", "As", "As", "Ga", "Ga", "Ga", "Ga", "Ga", "Ga", "As", "Ga", "Ga", "As", "Ga", "As", "As", "As", "As", "As", "As", "As", "As", "Ga", "Ga", "Ga", "Ga", "Ga", "Ga", "Ga", "Ga", "Ga", "Ga", "As", "As", "As", "As", "As", "Ga", "As", "Ga", "As", "Ga", "As", "Ga", "As", "Ga", "As", "Ga", "As", "Ga", "As", "Ga", "As", "Ga", "As", "Ga", "As", "Ga", "As", "Ga", "As", "Ga", "As", "Ga", "As", "Ga", "As", "Ga", "As", "Ga", "As", "Ga", "As", "Ga", "As", "Ga", "As", "Ga", "As", "Ga", "As", "Ga", "As", "Ga", "As", "Ga", "As", "Ga", "As", "Ga", "As", "Ga", "As", "Ga", "As", "Ga", "As", "Ga", "As", "Ga", "As", "Ga", "As", "Ga", "As", "Ga", "As", "As", "As", "As", "As", "As", "Ga", "Ga", "Ga", "Ga", "Ga", "Ga", "Ga", "Ga", "Ga", "Ga", "As", "As", "As", "As", "As", "As", "As", "Ga", "As", "Ga", "As", "Ga", "As", "Ga", "Ga", "Ga", "As", "As", "Ga", "Ga", "Ga", "As", "As", "Ga", "As", "Mo", "Mo", "N", "N", "N", "N", "N", "N", "Mo", "N", "N", "N", "Mo", "Mo", "N", "Mo", "N", "Mo", "N", "Mo", "Mo", "Mo", "Mo", "Mo", "Mo", "Mo", "Mo", "Mo", "Mo", "Mo", "Mo", "Mo", "Mo", "Mo", "N", "N", "N", "Mo", "N", "N", "N", "N", "N", "N", "N", "N", "N", "N", "N", "N", "N", "N", "N", "N", "N", "N", "N", "N", "N", "Mo", "Mo", "Mo", "Mo", "Mo", "Mo", "Mo", "Mo", "Mo", "Mo", "Mo", "Mo", "N", "N", "N", "N", "N", "N", "N", "N", "N", "N", "N", "N", "Mo", "Mo", "Mo", "Mo", "Mo", "Mo", "Mo", "Mo", "Mo", "Mo", "Mo", "Mo", "N", "N", "N", "N", "N", "N", "N", "N", "N", "N", "N", "N", "Mo", "Mo", "Mo", "Mo", "Mo", "Mo", "Mo", "Mo", "Mo", "Mo", "Mo", "Mo"], "cartesian_positions_angstrom": [[-7.413, -7.399, -19.141], [-8.779, -0.663, -18.984], [-4.839, 1.17, -19.112], [-6.79, -4.45, -19.02], [-5.43, -1.741, -19.066], [-4.699, -8.19, -19.157], [-6.735, 4.991, -19.076], [-2.685, -2.527, -19.136], [-3.476, -5.579, -19.042], [-8.593, -5.586, -19.057], [-6.612, 0.079, -19.121], [-1.437, 0.074, -19.072], [-3.501, -0.519, -19.18], [-5.536, -6.172, -19.166], [-2.519, 2.031, -19.175], [-7.476, 1.972, -18.9], [-9.519, -3.703, -18.882], [-11.558, -4.309, -18.97], [-5.439, 3.278, -18.998], [-9.523, 1.384, -18.936], [-4.548, -3.657, -19.093], [-8.554, 3.845, -18.989], [-10.583, -1.8, -18.932], [-7.489, -2.385, -18.965], [-4.225, 1.217, -17.186], [-4.281, -8.244, -17.116], [-10.249, -6.346, -17.093], [-3.118, -5.086, -17.033], [-7.004, 2.5, -16.937], [-1.225, 0.638, -17.051], [-6.432, -9.037, -17.109], [-9.18, -3.178, -16.921], [-9.172, 1.186, -16.932], [-2.196, -2.643, -17.038], [-6.338, 0.229, -17.022], [-5.08, 3.156, -16.945], [-3.17, -0.637, -17.076], [-8.368, -5.371, -16.981], [-11.285, -4.475, -16.906], [-6.22, -4.426, -16.995], [-8.23, -0.731, -16.932], [-4.353, -3.425, -16.992], [-5.251, -6.348, -17.012], [-8.357, 4.051, -16.857], [-7.189, -2.567, -16.843], [-10.451, -1.548, -16.807], [-5.048, -1.352, -16.613], [-7.19, -7.023, -16.586], [-4.861, -1.227, -14.933], [-7.305, -7.044, -14.897], [-8.081, 0.044, -14.311], [-2.031, -3.97, -14.274], [-1.939, 1.32, -14.254], [-9.826, -4.267, -14.201], [-6.142, 1.666, -14.201], [-6.063, -4.217, -14.194], [-3.973, -5.286, -13.693], [-4.185, 0.162, -13.742], [-11.921, -5.443, -13.649], [-7.881, -5.693, -13.599], [-5.971, -8.557, -12.155], [-6.064, -2.747, -12.16], [-8.044, -1.323, -12.182], [-9.919, -2.874, -12.121], [-2.09, -2.783, -12.092], [-3.948, -7.133, -12.114], [-6.023, 2.795, -12.06], [-8.008, 4.207, -11.963], [-4.063, -1.359, -11.868], [-7.998, -7.208, -11.787], [-6.022, -4.232, -10.113], [-2.014, -4.252, -10.09], [-1.974, 1.419, -10.058], [-10.003, -4.256, -10.053], [-6.03, 1.402, -10.026], [-8.029, -0.022, -10.085], [-4.022, -5.679, -10.068], [-8.005, 5.672, -9.978], [-4.005, 0.029, -9.906], [-7.994, -5.674, -9.909], [-6.019, -2.854, -8.056], [-2.006, -2.859, -8.045], [-10.021, -2.835, -8.038], [-5.992, -8.509, -8.034], [-6.025, 2.825, -8.025], [-8.02, -1.417, -8.046], [-4.004, -7.076, -8.038], [-8.023, 4.24, -8.001], [-4.007, -1.439, -7.972], [-8.013, -7.114, -7.959], [-4.01, 0.0, -6.015], [-6.015, -4.253, -6.015], [-8.019, -5.671, -6.015], [-6.015, 1.418, -6.015], [-4.01, -11.341, -6.015], [-2.005, -4.253, -6.015], [-4.01, -5.671, -6.015], [-2.005, 1.418, -6.015], [-8.019, 0.0, -6.015], [-10.024, -4.253, -6.015], [-6.015, -8.506, -4.01], [-4.01, -1.418, -4.01], [-6.015, -2.835, -4.01], [-8.019, -7.088, -4.01], [-10.024, -2.835, -4.01], [-8.019, 4.253, -4.01], [-2.005, -2.835, -4.01], [-4.01, -7.088, -4.01], [-6.015, 2.835, -4.01], [-8.019, -1.418, -4.01], [-4.01, -5.671, -2.005], [-2.005, 1.418, -2.005], [-4.01, 0.0, -2.005], [-6.015, -4.253, -2.005], [-8.019, 0.0, -2.005], [-10.024, -4.253, -2.005], [0.0, 0.0, -2.005], [-2.005, -4.253, -2.005], [-8.019, -5.671, -2.005], [-6.015, 1.418, -2.005], [-2.005, -2.835, 0.0], [-4.01, -7.088, 0.0], [-6.015, -8.506, 0.0], [-4.01, -1.418, 0.0], [-6.015, 2.835, 0.0], [-8.019, -1.418, 0.0], [-10.024, -2.835, 0.0], [-8.019, 4.253, 0.0], [-6.015, -2.835, 0.0], [-8.019, -7.088, 0.0], [0.0, 0.0, 2.005], [-2.005, -4.253, 2.005], [-4.01, -5.671, 2.005], [-6.015, -9.924, 2.005], [-8.019, -5.671, 2.005], [-6.015, 1.418, 2.005], [-8.019, 0.0, 2.005], [-10.024, -4.253, 2.005], [-4.01, 0.0, 2.005], [-6.015, -4.253, 2.005], [-10.024, -2.835, 4.01], [-8.019, 4.253, 4.01], [-2.005, -2.835, 4.01], [-4.01, -7.088, 4.01], [-6.015, -2.835, 4.01], [-8.019, -7.088, 4.01], [-6.015, 2.835, 4.01], [-8.019, -1.418, 4.01], [-6.015, -8.506, 4.01], [-4.01, -1.418, 4.01], [-8.019, 0.0, 6.015], [-10.024, -4.253, 6.015], [0.0, 0.0, 6.015], [-2.005, -4.253, 6.015], [-4.01, 0.0, 6.015], [-6.015, -4.253, 6.015], [-8.019, -5.671, 6.015], [-6.015, 1.418, 6.015], [-4.01, -5.671, 6.015], [-2.005, 1.418, 6.015], [-8.023, 4.237, 7.997], [-8.013, -7.096, 8.034], [-8.023, -1.411, 8.018], [-4.021, -1.405, 8.047], [-4.012, -7.094, 8.029], [-2.026, -2.822, 7.998], [-6.008, 2.836, 8.016], [-10.018, -2.842, 8.023], [-6.012, -8.522, 8.035], [-6.023, -2.837, 8.02], [-7.998, 5.668, 9.977], [-8.039, 0.082, 9.968], [-3.997, 0.004, 10.077], [-4.036, -5.672, 10.035], [-8.021, -5.74, 10.083], [-5.987, 1.417, 10.025], [-10.015, -4.286, 10.012], [-2.047, -4.228, 9.998], [-1.984, 1.41, 10.056], [-6.048, -4.261, 10.029], [-7.95, 4.233, 11.942], [-8.142, -1.401, 11.908], [-1.971, -2.72, 11.918], [-7.965, -7.207, 12.145], [-10.107, -2.818, 11.968], [-4.031, -7.034, 12.071], [-6.029, 2.76, 12.081], [-4.048, -1.406, 12.114], [-6.102, -2.755, 11.967], [-5.927, -8.612, 12.145], [-7.983, -5.344, 13.707], [-6.279, 1.128, 13.984], [-10.056, -4.204, 13.961], [-3.804, -0.243, 14.308], [-7.755, 5.354, 14.104], [-3.862, -5.533, 14.047], [-5.922, -4.035, 14.046], [-1.73, 1.215, 14.076], [-8.51, -0.447, 14.097], [-1.963, -3.83, 14.041], [-7.981, 1.522, 15.883], [-5.252, 0.797, 16.366], [-4.094, -1.506, 16.002], [-6.266, -7.061, 16.284], [-9.113, -6.057, 16.327], [-3.382, 1.527, 16.434], [-0.862, -2.2, 16.488], [-8.022, -3.142, 16.478], [-5.598, -9.031, 16.487], [-10.834, -2.25, 16.608], [-7.019, -0.268, 16.611], [-4.083, -10.537, 16.622], [-7.13, 4.636, 16.659], [-10.056, -4.193, 16.589], [-6.3, 2.498, 16.723], [-2.639, -2.895, 16.483], [-1.934, -4.896, 16.592], [-6.858, -4.974, 16.561], [-4.872, -4.369, 16.505], [-8.925, -1.12, 16.669], [-3.587, -6.114, 16.647], [-5.897, -2.576, 16.458], [-8.178, -7.86, 16.64], [-4.247, -1.496, 18.177], [-3.087, 1.62, 18.475], [-6.386, -7.166, 18.409], [-8.32, -3.482, 18.451], [-9.221, -6.012, 18.483], [-0.276, 0.361, 18.615], [-1.125, -2.128, 18.641], [-2.109, -5.283, 18.596], [-5.17, -4.064, 18.478], [-7.24, -0.286, 18.706], [-3.159, -7.85, 18.773], [-3.088, -3.244, 18.555], [-7.131, -5.18, 18.688], [-4.501, -6.186, 18.505], [-6.325, 2.183, 18.866], [-6.259, -2.213, 18.581], [-4.452, 3.301, 18.667], [-2.307, -0.343, 18.478], [-5.094, 0.464, 18.62], [-7.085, 4.279, 18.858], [-5.102, -8.892, 18.635], [-9.111, -1.493, 18.815], [-8.358, 1.563, 18.73], [-10.299, -4.175, 18.814], [-2.854, 1.469, 20.64], [-4.133, -10.72, 20.788], [-8.909, -6.117, 20.713], [-4.112, -1.312, 20.516], [-0.865, -2.304, 20.836], [-6.114, 2.533, 20.972], [-4.847, -4.242, 20.627], [-2.084, -5.052, 20.77], [-6.835, -0.465, 20.839], [-6.123, -6.934, 20.605], [-2.843, -7.982, 20.914], [-8.132, -3.197, 20.688], [-2.89, -2.998, 20.846], [-7.995, 1.346, 20.75], [-4.934, 0.742, 20.756], [-4.015, -6.2, 20.581], [-8.908, -1.163, 20.983], [-6.004, -2.423, 20.814], [-4.89, -8.669, 20.795], [-10.031, -4.325, 20.977], [-6.898, -4.902, 20.884], [-2.028, -0.53, 20.526], [-6.924, 4.554, 21.056], [-8.049, -8.106, 20.876], [-2.368, -0.446, 22.764], [-7.096, 4.168, 23.14], [-8.326, -8.0, 23.001], [-3.097, -3.408, 22.934], [-8.359, 1.474, 22.91], [-5.102, 0.356, 22.886], [-4.348, -6.134, 22.772], [-9.122, -1.537, 23.093], [-6.347, -2.339, 22.941], [-5.11, -9.071, 22.935], [-10.363, -4.232, 23.068], [-7.077, -5.286, 22.966], [-10.31, 0.22, 22.856], [-7.211, -0.366, 22.984], [-4.283, -1.636, 22.65], [-11.199, -2.26, 23.086], [-8.292, -3.539, 22.79], [-5.173, -4.122, 22.735], [-12.329, -5.435, 22.92], [-9.179, -6.031, 22.879], [-6.291, -7.32, 22.685], [-9.192, 3.428, 23.002], [-6.296, 2.096, 23.12], [-3.197, 1.537, 22.719], [-0.849, -2.423, 25.117], [-6.077, 2.477, 25.111], [-2.849, 1.357, 24.902], [-2.059, -5.2, 25.02], [-6.836, -0.564, 25.063], [-4.112, -1.411, 24.858], [-2.832, -8.087, 25.162], [-8.131, -3.328, 24.942], [-4.876, -4.351, 24.884], [-4.118, -10.873, 25.081], [-8.874, -6.214, 25.046], [-6.102, -7.063, 24.909], [-8.87, -1.267, 25.279], [-5.976, -2.511, 25.126], [-2.874, -3.116, 25.114], [-10.018, -4.416, 25.216], [-6.882, -5.004, 25.18], [-4.005, -6.294, 24.874], [-6.876, 4.463, 25.344], [-7.97, -8.159, 25.179], [-4.885, -8.789, 25.109], [-8.011, 1.246, 25.005], [-4.895, 0.692, 25.068], [-2.001, -0.613, 24.838]]}, "structure_relaxed_in_r2scan": {"lattice_angstrom": [[-8.019, 5.671, 0.0], [-4.01, -11.341, 0.0], [-1.345, -3.567, 46.247]], "species": ["N", "N", "N", "N", "N", "N", "N", "N", "N", "Mo", "Mo", "N", "Mo", "Mo", "Mo", "N", "N", "Mo", "Mo", "Mo", "Mo", "Mo", "Mo", "Mo", "Mo", "Mo", "Mo", "Mo", "Mo", "Mo", "N", "Mo", "N", "Mo", "N", "N", "N", "N", "N", "Mo", "Mo", "N", "N", "N", "N", "N", "Mo", "Mo", "N", "N", "Ga", "As", "As", "As", "As", "As", "Ga", "Ga", "Ga", "Ga", "Ga", "Ga", "As", "Ga", "Ga", "As", "Ga", "As", "As", "As", "As", "As", "As", "As", "As", "Ga", "Ga", "Ga", "Ga", "Ga", "Ga", "Ga", "Ga", "Ga", "Ga", "As", "As", "As", "As", "As", "Ga", "As", "Ga", "As", "Ga", "As", "Ga", "As", "Ga", "As", "Ga", "As", "Ga", "As", "Ga", "As", "Ga", "As", "Ga", "As", "Ga", "As", "Ga", "As", "Ga", "As", "Ga", "As", "Ga", "As", "Ga", "As", "Ga", "As", "Ga", "As", "Ga", "As", "Ga", "As", "Ga", "As", "Ga", "As", "Ga", "As", "Ga", "As", "Ga", "As", "Ga", "As", "Ga", "As", "Ga", "As", "Ga", "As", "Ga", "As", "Ga", "As", "Ga", "As", "Ga", "As", "Ga", "As", "Ga", "As", "As", "As", "As", "As", "As", "Ga", "Ga", "Ga", "Ga", "Ga", "Ga", "Ga", "Ga", "Ga", "Ga", "As", "As", "As", "As", "As", "As", "As", "Ga", "As", "Ga", "As", "Ga", "As", "Ga", "Ga", "Ga", "As", "As", "Ga", "Ga", "Ga", "As", "As", "Ga", "As", "Mo", "Mo", "N", "N", "N", "N", "N", "N", "Mo", "N", "N", "N", "Mo", "Mo", "N", "Mo", "N", "Mo", "N", "Mo", "Mo", "Mo", "Mo", "Mo", "Mo", "Mo", "Mo", "Mo", "Mo", "Mo", "Mo", "Mo", "Mo", "Mo", "N", "N", "N", "Mo", "N", "N", "N", "N", "N", "N", "N", "N", "N", "N", "N", "N", "N", "N", "N", "N", "N", "N", "N", "N", "N", "Mo", "Mo", "Mo", "Mo", "Mo", "Mo", "Mo", "Mo", "Mo", "Mo", "Mo", "Mo", "N", "N", "N", "N", "N", "N", "N", "N", "N", "N", "N", "N", "Mo", "Mo", "Mo", "Mo", "Mo", "Mo", "Mo", "Mo", "Mo", "Mo", "Mo", "Mo", "N", "N", "N", "N", "N", "N", "N", "N", "N", "N", "N", "N", "Mo", "Mo", "Mo", "Mo", "Mo", "Mo", "Mo", "Mo", "Mo", "Mo", "Mo", "Mo"], "cartesian_positions_angstrom": [[-7.434, -7.388, -19.004], [-8.807, -0.723, -19.051], [-4.981, 1.082, -19.061], [-6.764, -4.43, -19.047], [-5.512, -1.742, -18.976], [-4.634, -8.151, -19.17], [-6.703, 5.025, -19.092], [-2.675, -2.561, -19.146], [-3.502, -5.558, -19.086], [-8.659, -5.628, -19.048], [-6.762, -0.01, -19.117], [-1.592, 0.009, -19.095], [-3.626, -0.561, -19.166], [-5.568, -6.196, -19.153], [-2.54, 1.948, -19.144], [-7.578, 1.934, -18.868], [-9.468, -3.614, -18.979], [-11.585, -4.287, -18.962], [-5.496, 3.258, -18.911], [-9.603, 1.339, -18.86], [-4.665, -3.734, -18.987], [-8.654, 3.797, -18.907], [-10.654, -1.832, -18.83], [-7.571, -2.456, -18.764], [-4.29, 1.17, -17.161], [-4.349, -8.349, -17.089], [-10.247, -6.418, -17.084], [-3.195, -5.159, -17.02], [-7.075, 2.445, -16.903], [-1.207, 0.527, -17.061], [-6.438, -9.116, -17.117], [-9.265, -3.257, -16.885], [-9.213, 1.132, -16.906], [-2.266, -2.72, -16.982], [-6.478, 0.196, -16.994], [-5.104, 3.103, -16.905], [-3.234, -0.674, -17.083], [-8.398, -5.38, -16.995], [-11.249, -4.501, -16.952], [-6.287, -4.479, -16.93], [-8.334, -0.812, -16.874], [-4.381, -3.428, -16.961], [-5.256, -6.359, -17.008], [-8.388, 4.06, -16.801], [-7.227, -2.593, -16.715], [-10.523, -1.574, -16.728], [-5.127, -1.338, -16.566], [-7.194, -7.031, -16.565], [-4.898, -1.157, -14.905], [-7.333, -7.023, -14.889], [-8.08, -0.003, -14.311], [-2.048, -3.99, -14.292], [-1.921, 1.316, -14.268], [-9.814, -4.285, -14.203], [-6.198, 1.671, -14.191], [-6.067, -4.243, -14.142], [-3.984, -5.301, -13.678], [-4.188, 0.226, -13.758], [-11.908, -5.442, -13.638], [-7.894, -5.708, -13.576], [-5.973, -8.558, -12.15], [-6.041, -2.732, -12.147], [-8.042, -1.327, -12.16], [-9.917, -2.885, -12.116], [-2.104, -2.781, -12.099], [-3.943, -7.144, -12.092], [-6.056, 2.782, -12.043], [-8.025, 4.206, -11.943], [-4.052, -1.321, -11.876], [-8.022, -7.236, -11.772], [-6.015, -4.223, -10.109], [-2.02, -4.236, -10.086], [-1.982, 1.431, -10.051], [-10.004, -4.263, -10.053], [-6.045, 1.396, -10.012], [-8.045, -0.024, -10.068], [-4.017, -5.674, -10.057], [-8.018, 5.679, -9.97], [-4.008, 0.041, -9.896], [-7.989, -5.674, -9.91], [-6.023, -2.848, -8.049], [-2.009, -2.854, -8.037], [-10.022, -2.84, -8.036], [-5.995, -8.502, -8.027], [-6.027, 2.827, -8.022], [-8.028, -1.418, -8.039], [-4.004, -7.076, -8.036], [-8.024, 4.24, -8.001], [-4.011, -1.438, -7.974], [-8.016, -7.112, -7.96], [-4.01, 0.0, -6.015], [-6.015, -4.253, -6.015], [-8.019, -5.671, -6.015], [-6.015, 1.418, -6.015], [-4.01, -11.341, -6.015], [-2.005, -4.253, -6.015], [-4.01, -5.671, -6.015], [-2.005, 1.418, -6.015], [-8.019, 0.0, -6.015], [-10.024, -4.253, -6.015], [-6.015, -8.506, -4.01], [-4.01, -1.418, -4.01], [-6.015, -2.835, -4.01], [-8.019, -7.088, -4.01], [-10.024, -2.835, -4.01], [-8.019, 4.253, -4.01], [-2.005, -2.835, -4.01], [-4.01, -7.088, -4.01], [-6.015, 2.835, -4.01], [-8.019, -1.418, -4.01], [-4.01, -5.671, -2.005], [-2.005, 1.418, -2.005], [-4.01, 0.0, -2.005], [-6.015, -4.253, -2.005], [-8.019, 0.0, -2.005], [-10.024, -4.253, -2.005], [0.0, 0.0, -2.005], [-2.005, -4.253, -2.005], [-8.019, -5.671, -2.005], [-6.015, 1.418, -2.005], [-2.005, -2.835, 0.0], [-4.01, -7.088, 0.0], [-6.015, -8.506, 0.0], [-4.01, -1.418, 0.0], [-6.015, 2.835, 0.0], [-8.019, -1.418, 0.0], [-10.024, -2.835, 0.0], [-8.019, 4.253, 0.0], [-6.015, -2.835, 0.0], [-8.019, -7.088, 0.0], [0.0, 0.0, 2.005], [-2.005, -4.253, 2.005], [-4.01, -5.671, 2.005], [-6.015, -9.924, 2.005], [-8.019, -5.671, 2.005], [-6.015, 1.418, 2.005], [-8.019, 0.0, 2.005], [-10.024, -4.253, 2.005], [-4.01, 0.0, 2.005], [-6.015, -4.253, 2.005], [-10.024, -2.835, 4.01], [-8.019, 4.253, 4.01], [-2.005, -2.835, 4.01], [-4.01, -7.088, 4.01], [-6.015, -2.835, 4.01], [-8.019, -7.088, 4.01], [-6.015, 2.835, 4.01], [-8.019, -1.418, 4.01], [-6.015, -8.506, 4.01], [-4.01, -1.418, 4.01], [-8.019, 0.0, 6.015], [-10.024, -4.253, 6.015], [0.0, 0.0, 6.015], [-2.005, -4.253, 6.015], [-4.01, 0.0, 6.015], [-6.015, -4.253, 6.015], [-8.019, -5.671, 6.015], [-6.015, 1.418, 6.015], [-4.01, -5.671, 6.015], [-2.005, 1.418, 6.015], [-8.025, 4.24, 7.994], [-8.018, -7.096, 8.024], [-8.02, -1.403, 8.007], [-4.022, -1.402, 8.049], [-4.017, -7.093, 8.021], [-2.027, -2.823, 8.002], [-6.012, 2.837, 8.022], [-10.016, -2.827, 8.013], [-6.016, -8.522, 8.038], [-6.024, -2.828, 8.013], [-7.989, 5.675, 9.97], [-8.027, 0.078, 9.964], [-4.019, 0.009, 10.083], [-4.039, -5.679, 10.032], [-8.032, -5.719, 10.055], [-5.996, 1.441, 10.042], [-10.018, -4.262, 9.998], [-2.042, -4.238, 9.99], [-1.992, 1.406, 10.054], [-6.048, -4.264, 10.006], [-7.942, 4.258, 11.936], [-8.125, -1.382, 11.905], [-1.954, -2.707, 11.893], [-7.986, -7.183, 12.107], [-10.095, -2.791, 11.954], [-4.044, -7.039, 12.067], [-6.034, 2.755, 12.135], [-4.059, -1.435, 12.102], [-6.119, -2.779, 11.949], [-5.962, -8.602, 12.13], [-7.996, -5.32, 13.678], [-6.244, 1.092, 14.012], [-10.065, -4.179, 13.953], [-3.888, -0.349, 14.367], [-7.813, 5.441, 14.072], [-3.839, -5.563, 14.069], [-5.927, -4.056, 14.058], [-1.893, 1.18, 14.053], [-8.458, -0.383, 14.097], [-1.934, -3.813, 14.012], [-8.042, 1.649, 15.894], [-5.378, 0.864, 16.623], [-4.152, -1.499, 16.011], [-6.258, -7.168, 16.275], [-9.046, -6.032, 16.388], [-3.423, 1.394, 16.454], [-0.893, -2.087, 16.433], [-8.021, -3.158, 16.528], [-5.634, -9.145, 16.444], [-10.833, -2.207, 16.633], [-7.026, -0.319, 16.53], [-4.111, -10.467, 16.547], [-7.189, 4.698, 16.541], [-10.043, -4.125, 16.596], [-6.358, 2.656, 16.654], [-2.644, -2.913, 16.471], [-1.968, -4.872, 16.575], [-6.888, -5.034, 16.54], [-4.842, -4.368, 16.508], [-8.926, -1.068, 16.614], [-3.591, -6.099, 16.632], [-5.94, -2.621, 16.458], [-8.196, -7.964, 16.654], [-4.221, -1.558, 18.188], [-3.142, 1.657, 18.457], [-6.408, -7.164, 18.364], [-8.339, -3.482, 18.487], [-9.288, -5.939, 18.446], [-0.328, 0.388, 18.57], [-1.142, -2.069, 18.555], [-2.068, -5.295, 18.544], [-5.148, -4.067, 18.428], [-7.139, -0.237, 18.664], [-3.158, -7.813, 18.806], [-3.033, -3.182, 18.615], [-7.069, -5.083, 18.716], [-4.487, -6.196, 18.514], [-6.331, 2.236, 18.687], [-6.191, -2.196, 18.625], [-4.398, 3.47, 18.718], [-2.33, -0.298, 18.485], [-5.054, 0.529, 18.762], [-7.09, 4.373, 18.929], [-5.114, -8.834, 18.688], [-9.055, -1.393, 18.874], [-8.307, 1.606, 18.576], [-10.31, -4.118, 18.817], [-2.844, 1.481, 20.693], [-4.082, -10.7, 20.768], [-8.844, -6.094, 20.908], [-4.059, -1.315, 20.59], [-0.813, -2.268, 20.8], [-6.073, 2.502, 20.823], [-4.834, -4.195, 20.647], [-2.069, -5.082, 20.746], [-6.824, -0.404, 20.872], [-6.119, -6.928, 20.649], [-2.846, -7.938, 20.93], [-8.082, -3.168, 20.726], [-2.795, -2.961, 20.89], [-7.967, 1.381, 20.603], [-4.847, 0.782, 20.966], [-3.997, -6.185, 20.563], [-8.833, -1.085, 21.025], [-5.941, -2.384, 20.858], [-4.848, -8.609, 20.79], [-9.994, -4.303, 20.929], [-6.851, -4.858, 20.926], [-1.965, -0.507, 20.489], [-6.852, 4.647, 20.985], [-7.992, -8.08, 20.906], [-2.173, -0.38, 22.759], [-6.99, 4.162, 23.054], [-8.211, -7.939, 22.994], [-3.019, -3.347, 22.969], [-8.228, 1.494, 22.852], [-4.951, 0.419, 23.039], [-4.218, -6.074, 22.794], [-9.003, -1.448, 23.138], [-6.199, -2.284, 22.983], [-4.976, -8.98, 22.956], [-10.227, -4.108, 23.028], [-6.989, -5.202, 23.01], [-10.206, 0.278, 22.879], [-7.078, -0.319, 23.042], [-4.178, -1.612, 22.698], [-11.067, -2.166, 23.116], [-8.214, -3.496, 22.802], [-5.077, -4.06, 22.743], [-12.2, -5.383, 22.945], [-9.075, -5.954, 23.061], [-6.192, -7.287, 22.725], [-9.064, 3.492, 22.957], [-6.2, 2.119, 22.934], [-3.073, 1.587, 22.759], [-0.678, -2.353, 25.08], [-5.924, 2.434, 25.01], [-2.705, 1.413, 24.929], [-1.906, -5.166, 25.026], [-6.678, -0.456, 25.137], [-3.913, -1.354, 24.916], [-2.705, -8.006, 25.18], [-7.965, -3.249, 24.985], [-4.764, -4.246, 24.915], [-3.935, -10.802, 25.077], [-8.704, -6.163, 25.164], [-5.969, -7.038, 24.974], [-8.666, -1.135, 25.314], [-5.794, -2.418, 25.199], [-2.661, -3.001, 25.145], [-9.833, -4.351, 25.123], [-6.72, -4.919, 25.254], [-3.832, -6.185, 24.883], [-6.676, 4.578, 25.093], [-7.822, -8.111, 25.133], [-4.695, -8.648, 25.06], [-7.827, 1.328, 24.912], [-4.678, 0.786, 25.248], [-1.812, -0.546, 24.82]]}}, {"contact_face": "(111)", "contact_strains_percent": [4.4, -2.1], "area_angstrom2": 90.9, "formula": "As50Ga51Mo56N66", "electron_barrier_eV": 0.58, "hole_barrier_eV": 0.64, "interface_energy_J_per_m2": 1.05, "rough_electron_barriers_at_the_semiconductors_upper_and_lower_faces_from_the_field_in_its_middle_eV": [0.49, 0.67], "k_mesh": [4, 2, 1], "largest_force_eV_per_angstrom": 0.357, "relaxation_settled": false, "thickest_mixed_layer_angstrom": 0.0, "contact_atoms": 122, "contact_atoms_over_3.6_angstrom_from_the_semiconductors": 80, "structure_from_the_learned_potential": {"lattice_angstrom": [[8.019, 0.0, 0.0], [0.0, 11.341, 0.0], [-3.864, 3.555, 39.539]], "species": ["N", "N", "N", "N", "N", "N", "N", "N", "N", "N", "N", "Mo", "Mo", "Mo", "Mo", "Mo", "Mo", "Mo", "Mo", "Mo", "Mo", "N", "N", "N", "N", "N", "N", "N", "N", "N", "N", "N", "Mo", "Mo", "Ga", "Ga", "As", "Ga", "As", "As", "Ga", "As", "Ga", "As", "As", "Ga", "Ga", "Ga", "Ga", "Ga", "As", "Ga", "As", "As", "As", "Ga", "As", "Ga", "As", "Ga", "As", "Ga", "As", "Ga", "As", "Ga", "As", "Ga", "As", "Ga", "As", "Ga", "As", "Ga", "As", "Ga", "As", "Ga", "As", "Ga", "As", "Ga", "As", "Ga", "As", "Ga", "As", "Ga", "As", "Ga", "As", "Ga", "As", "Ga", "As", "Ga", "As", "Ga", "As", "Ga", "As", "Ga", "As", "Ga", "As", "Ga", "As", "Ga", "As", "Ga", "As", "As", "As", "As", "As", "Ga", "Ga", "Ga", "Ga", "Ga", "As", "Ga", "Ga", "As", "As", "Ga", "As", "As", "As", "Ga", "Ga", "As", "As", "Ga", "Ga", "N", "N", "N", "Mo", "N", "N", "N", "N", "N", "N", "N", "N", "Mo", "Mo", "Mo", "Mo", "Mo", "Mo", "Mo", "Mo", "Mo", "Mo", "N", "N", "N", "N", "N", "N", "N", "N", "N", "N", "N", "Mo", "Mo", "Mo", "Mo", "Mo", "Mo", "Mo", "Mo", "Mo", "Mo", "Mo", "N", "N", "N", "N", "N", "N", "N", "N", "N", "N", "N", "Mo", "Mo", "Mo", "Mo", "Mo", "Mo", "Mo", "Mo", "Mo", "Mo", "Mo", "N", "N", "N", "N", "N", "N", "N", "N", "N", "N", "N", "Mo", "Mo", "Mo", "Mo", "Mo", "Mo", "Mo", "Mo", "Mo", "Mo", "Mo"], "cartesian_positions_angstrom": [[4.548, 6.499, -15.924], [6.624, 4.495, -15.902], [7.494, 7.663, -16.084], [3.812, 3.471, -16.077], [0.86, 2.106, -15.859], [2.13, 8.76, -15.986], [1.43, 5.405, -15.951], [2.984, 11.585, -16.055], [5.757, 1.328, -15.935], [5.042, 9.404, -15.92], [0.181, 10.778, -15.988], [7.11, 2.715, -14.938], [2.7, 6.828, -14.95], [2.07, 3.613, -14.801], [5.789, 7.687, -14.62], [6.37, 10.919, -14.738], [0.28, 9.018, -14.681], [3.913, 1.721, -14.722], [7.734, 5.991, -14.615], [3.423, 10.055, -14.567], [1.473, 0.501, -14.443], [3.138, 5.105, -13.87], [1.048, 7.27, -13.737], [0.28, 4.168, -13.727], [5.434, 2.9, -13.682], [7.526, 0.987, -13.674], [6.082, 6.047, -13.469], [3.862, 8.235, -13.53], [4.665, 11.382, -13.61], [6.741, 9.227, -13.476], [1.698, 10.047, -13.456], [2.327, 2.045, -13.432], [4.807, 4.648, -13.29], [5.044, 9.647, -12.613], [2.095, 8.323, -12.429], [6.616, 2.014, -12.26], [0.135, 3.962, -11.863], [2.242, 2.749, -11.632], [4.316, 3.932, -11.074], [5.924, 7.458, -10.305], [4.143, 10.785, -10.305], [1.93, 7.258, -10.175], [7.86, 5.874, -10.186], [5.971, 1.202, -10.062], [2.198, 1.105, -9.9], [4.019, 5.986, -9.903], [0.042, 11.493, -9.577], [5.983, 8.422, -8.062], [6.016, 2.874, -8.055], [2.042, 2.827, -8.037], [0.008, 4.307, -8.164], [2.053, 8.516, -8.023], [4.054, 9.89, -8.009], [4.005, 4.339, -7.989], [8.013, 9.805, -7.92], [0.0, 0.0, -6.015], [6.015, 7.088, -6.015], [0.0, 5.671, -6.015], [6.015, 1.418, -6.015], [4.01, 0.0, -6.015], [2.005, 7.088, -6.015], [4.01, 5.671, -6.015], [2.005, 1.418, -6.015], [2.005, 2.835, -4.01], [0.0, 9.924, -4.01], [2.005, 8.506, -4.01], [0.0, 4.253, -4.01], [6.015, 2.835, -4.01], [4.01, 9.924, -4.01], [6.015, 8.506, -4.01], [4.01, 4.253, -4.01], [4.01, 5.671, -2.005], [2.005, 1.418, -2.005], [4.01, 11.341, -2.005], [2.005, 7.088, -2.005], [8.019, 5.671, -2.005], [6.015, 1.418, -2.005], [8.019, 11.341, -2.005], [6.015, 7.088, -2.005], [6.015, 8.506, 0.0], [4.01, 4.253, 0.0], [6.015, 2.835, 0.0], [4.01, 9.924, 0.0], [2.005, 8.506, 0.0], [0.0, 4.253, 0.0], [2.005, 2.835, 0.0], [0.0, 9.924, 0.0], [0.0, 0.0, 2.005], [6.015, 7.088, 2.005], [0.0, 5.671, 2.005], [6.015, 1.418, 2.005], [4.01, 0.0, 2.005], [2.005, 7.088, 2.005], [4.01, 5.671, 2.005], [2.005, 1.418, 2.005], [2.005, 2.835, 4.01], [0.0, 9.924, 4.01], [2.005, 8.506, 4.01], [0.0, 4.253, 4.01], [6.015, 2.835, 4.01], [4.01, 9.924, 4.01], [6.015, 8.506, 4.01], [4.01, 4.253, 4.01], [4.01, 5.671, 6.015], [2.005, 1.418, 6.015], [4.01, 0.0, 6.015], [2.005, 7.088, 6.015], [0.0, 5.671, 6.015], [6.015, 1.418, 6.015], [0.0, 0.0, 6.015], [6.015, 7.088, 6.015], [3.964, 4.228, 7.943], [0.023, 4.194, 8.027], [0.022, 9.937, 8.022], [3.999, 9.949, 8.1], [6.018, 8.575, 7.959], [2.006, 8.505, 8.046], [5.992, 2.841, 8.019], [2.011, 2.746, 8.076], [3.961, 5.845, 9.752], [6.054, 7.025, 9.83], [0.028, 5.644, 9.985], [7.996, 11.386, 9.995], [6.021, 1.396, 10.022], [1.934, 7.155, 10.127], [4.053, 11.279, 10.222], [2.028, 1.334, 10.158], [4.12, 4.167, 11.425], [7.753, 9.944, 11.965], [6.048, 8.188, 11.895], [2.073, 2.992, 11.974], [0.021, 4.297, 12.048], [4.036, 9.558, 12.157], [5.956, 2.638, 12.133], [1.783, 8.596, 12.22], [5.159, 1.484, 13.583], [6.434, 7.506, 13.661], [7.322, 10.501, 13.766], [3.999, 4.73, 13.798], [0.466, 5.19, 13.796], [2.697, 3.168, 13.856], [2.125, 11.516, 14.09], [3.538, 6.491, 13.951], [4.316, 9.683, 14.029], [7.945, 2.28, 14.102], [1.43, 8.371, 14.103], [5.748, 4.398, 14.113], [3.502, 1.57, 14.883], [0.346, 0.604, 14.726], [5.599, 11.242, 14.898], [1.696, 6.441, 14.952], [6.956, 5.967, 14.962], [7.524, 8.626, 15.007], [4.937, 7.843, 15.062], [1.125, 3.673, 15.143], [6.029, 2.5, 15.127], [2.548, 9.847, 15.198], [5.939, 9.38, 16.274], [1.718, 1.791, 16.237], [3.9, 11.264, 16.261], [3.117, 7.938, 16.293], [0.647, 10.198, 16.28], [7.267, 4.053, 16.23], [6.943, 0.962, 16.303], [2.562, 5.092, 16.252], [4.462, 2.924, 16.41], [0.304, 7.15, 16.337], [5.364, 6.07, 16.26], [0.719, 5.202, 17.305], [5.665, 4.438, 17.579], [2.626, 3.348, 17.376], [1.485, 8.669, 17.391], [6.453, 7.55, 17.235], [3.818, 6.318, 17.544], [2.063, 11.398, 17.422], [7.089, 10.671, 17.662], [4.024, 9.523, 17.387], [8.172, 2.554, 17.364], [5.11, 1.175, 17.432], [1.067, 3.705, 18.888], [6.284, 2.603, 18.536], [3.278, 1.615, 18.676], [1.858, 6.685, 18.56], [7.125, 5.838, 18.575], [3.863, 4.56, 18.776], [2.642, 9.482, 18.958], [7.688, 8.75, 18.709], [4.869, 7.865, 18.7], [0.36, 0.766, 18.69], [5.248, 10.742, 18.802], [0.269, 6.992, 20.003], [5.285, 5.958, 19.66], [2.159, 5.191, 20.076], [0.83, 10.294, 19.638], [5.856, 9.111, 20.137], [2.737, 7.814, 20.132], [1.593, 1.9, 20.138], [6.41, 0.911, 19.722], [3.335, 11.214, 19.831], [7.101, 4.042, 19.839], [4.662, 2.885, 19.952], [0.367, 5.164, 21.231], [5.507, 4.391, 21.192], [2.801, 3.339, 21.072], [1.158, 8.564, 21.234], [6.403, 7.304, 21.126], [3.771, 6.271, 20.934], [1.822, 11.438, 21.278], [7.132, 10.541, 20.905], [4.096, 9.245, 21.255], [7.776, 2.215, 21.08], [4.706, 1.062, 21.111], [7.358, 8.901, 22.372], [4.413, 7.445, 22.511], [1.679, 6.686, 22.373], [-0.07, 0.265, 22.49], [5.426, 10.691, 22.348], [2.424, 9.772, 22.675], [1.055, 3.352, 22.397], [5.976, 2.532, 22.122], [3.002, 1.692, 22.476], [6.718, 5.705, 22.571], [3.665, 4.797, 22.424]]}, "structure_relaxed_in_r2scan": {"lattice_angstrom": [[8.019, 0.0, 0.0], [0.0, 11.341, 0.0], [-3.814, 3.644, 39.572]], "species": ["N", "N", "N", "N", "N", "N", "N", "N", "N", "N", "N", "Mo", "Mo", "Mo", "Mo", "Mo", "Mo", "Mo", "Mo", "Mo", "Mo", "N", "N", "N", "N", "N", "N", "N", "N", "N", "N", "N", "Mo", "Mo", "Ga", "Ga", "As", "Ga", "As", "As", "Ga", "As", "Ga", "As", "As", "Ga", "Ga", "Ga", "Ga", "Ga", "As", "Ga", "As", "As", "As", "Ga", "As", "Ga", "As", "Ga", "As", "Ga", "As", "Ga", "As", "Ga", "As", "Ga", "As", "Ga", "As", "Ga", "As", "Ga", "As", "Ga", "As", "Ga", "As", "Ga", "As", "Ga", "As", "Ga", "As", "Ga", "As", "Ga", "As", "Ga", "As", "Ga", "As", "Ga", "As", "Ga", "As", "Ga", "As", "Ga", "As", "Ga", "As", "Ga", "As", "Ga", "As", "Ga", "As", "Ga", "As", "As", "As", "As", "As", "Ga", "Ga", "Ga", "Ga", "Ga", "As", "Ga", "Ga", "As", "As", "Ga", "As", "As", "As", "Ga", "Ga", "As", "As", "Ga", "Ga", "N", "N", "N", "Mo", "N", "N", "N", "N", "N", "N", "N", "N", "Mo", "Mo", "Mo", "Mo", "Mo", "Mo", "Mo", "Mo", "Mo", "Mo", "N", "N", "N", "N", "N", "N", "N", "N", "N", "N", "N", "Mo", "Mo", "Mo", "Mo", "Mo", "Mo", "Mo", "Mo", "Mo", "Mo", "Mo", "N", "N", "N", "N", "N", "N", "N", "N", "N", "N", "N", "Mo", "Mo", "Mo", "Mo", "Mo", "Mo", "Mo", "Mo", "Mo", "Mo", "Mo", "N", "N", "N", "N", "N", "N", "N", "N", "N", "N", "N", "Mo", "Mo", "Mo", "Mo", "Mo", "Mo", "Mo", "Mo", "Mo", "Mo", "Mo"], "cartesian_positions_angstrom": [[4.476, 6.775, -15.958], [6.536, 4.493, -15.899], [7.528, 7.818, -16.014], [3.833, 3.508, -16.042], [0.853, 2.248, -15.87], [2.083, 8.704, -15.931], [1.407, 5.423, -15.986], [2.976, 11.661, -16.013], [5.798, 1.24, -15.98], [5.38, 9.628, -15.858], [0.148, 10.923, -15.964], [7.078, 2.721, -14.909], [2.655, 6.835, -15.015], [2.132, 3.641, -14.804], [5.786, 7.716, -14.649], [6.604, 11.214, -14.528], [0.442, 9.257, -14.522], [3.956, 1.802, -14.706], [7.774, 6.061, -14.643], [3.51, 10.012, -14.632], [1.418, 0.386, -14.448], [3.187, 5.164, -13.921], [1.031, 7.353, -13.696], [0.294, 4.205, -13.772], [5.437, 2.863, -13.611], [7.582, 1.126, -13.422], [6.082, 6.093, -13.501], [3.908, 8.222, -13.522], [4.71, 11.379, -13.601], [6.801, 9.345, -13.446], [1.873, 10.042, -13.296], [2.383, 2.076, -13.476], [4.859, 4.687, -13.368], [5.098, 9.676, -12.634], [2.211, 8.271, -12.382], [6.607, 2.215, -12.067], [0.209, 4.021, -11.884], [2.291, 2.774, -11.669], [4.343, 3.994, -11.112], [5.931, 7.469, -10.314], [4.084, 10.79, -10.32], [1.939, 7.251, -10.135], [7.86, 5.888, -10.219], [5.936, 1.197, -9.997], [2.192, 1.142, -9.923], [4.027, 5.988, -9.887], [0.041, 11.514, -9.58], [5.988, 8.43, -8.068], [6.01, 2.879, -8.05], [2.017, 2.837, -8.041], [-0.003, 4.327, -8.172], [2.058, 8.529, -8.013], [4.056, 9.903, -8.002], [3.997, 4.328, -7.986], [8.014, 9.817, -7.916], [0.0, 0.0, -6.015], [6.015, 7.088, -6.015], [0.0, 5.671, -6.015], [6.015, 1.418, -6.015], [4.01, 0.0, -6.015], [2.005, 7.088, -6.015], [4.01, 5.671, -6.015], [2.005, 1.418, -6.015], [2.005, 2.835, -4.01], [0.0, 9.924, -4.01], [2.005, 8.506, -4.01], [0.0, 4.253, -4.01], [6.015, 2.835, -4.01], [4.01, 9.924, -4.01], [6.015, 8.506, -4.01], [4.01, 4.253, -4.01], [4.01, 5.671, -2.005], [2.005, 1.418, -2.005], [4.01, 11.341, -2.005], [2.005, 7.088, -2.005], [8.019, 5.671, -2.005], [6.015, 1.418, -2.005], [8.019, 11.341, -2.005], [6.015, 7.088, -2.005], [6.015, 8.506, 0.0], [4.01, 4.253, 0.0], [6.015, 2.835, 0.0], [4.01, 9.924, 0.0], [2.005, 8.506, 0.0], [0.0, 4.253, 0.0], [2.005, 2.835, 0.0], [0.0, 9.924, 0.0], [0.0, 0.0, 2.005], [6.015, 7.088, 2.005], [0.0, 5.671, 2.005], [6.015, 1.418, 2.005], [4.01, 0.0, 2.005], [2.005, 7.088, 2.005], [4.01, 5.671, 2.005], [2.005, 1.418, 2.005], [2.005, 2.835, 4.01], [0.0, 9.924, 4.01], [2.005, 8.506, 4.01], [0.0, 4.253, 4.01], [6.015, 2.835, 4.01], [4.01, 9.924, 4.01], [6.015, 8.506, 4.01], [4.01, 4.253, 4.01], [4.01, 5.671, 6.015], [2.005, 1.418, 6.015], [4.01, 0.0, 6.015], [2.005, 7.088, 6.015], [0.0, 5.671, 6.015], [6.015, 1.418, 6.015], [0.0, 0.0, 6.015], [6.015, 7.088, 6.015], [3.963, 4.246, 7.957], [0.034, 4.208, 8.032], [0.023, 9.94, 8.018], [4.001, 9.95, 8.099], [6.022, 8.581, 7.956], [2.008, 8.509, 8.038], [5.994, 2.869, 8.007], [2.016, 2.758, 8.064], [3.985, 5.839, 9.8], [6.071, 7.038, 9.819], [0.058, 5.669, 9.998], [8.012, 11.405, 9.975], [6.028, 1.406, 9.975], [1.962, 7.189, 10.121], [4.06, 11.282, 10.229], [2.039, 1.347, 10.116], [4.121, 4.183, 11.478], [7.716, 9.971, 11.939], [6.043, 8.213, 11.876], [2.072, 3.001, 11.914], [0.023, 4.279, 12.038], [4.028, 9.558, 12.158], [5.885, 2.608, 12.087], [1.754, 8.694, 12.188], [5.119, 1.479, 13.524], [6.455, 7.515, 13.61], [7.286, 10.561, 13.721], [3.97, 4.721, 13.899], [0.477, 5.178, 13.714], [2.634, 3.138, 13.799], [2.076, 11.536, 14.164], [3.55, 6.48, 13.947], [4.314, 9.732, 14.031], [7.93, 2.283, 14.138], [1.398, 8.414, 14.081], [5.749, 4.442, 14.103], [3.598, 1.754, 14.942], [0.29, 0.622, 14.735], [5.586, 11.295, 14.861], [1.613, 6.576, 14.853], [7.021, 6.005, 14.866], [7.49, 8.648, 15.012], [4.959, 7.9, 15.039], [1.131, 3.678, 15.147], [5.956, 2.586, 15.074], [2.561, 9.919, 15.246], [6.001, 9.478, 16.282], [1.769, 1.914, 16.294], [3.938, 11.362, 16.352], [3.144, 7.983, 16.236], [0.693, 10.294, 16.371], [7.275, 4.099, 16.215], [6.831, 1.023, 16.342], [2.497, 5.226, 16.199], [4.511, 3.006, 16.527], [0.22, 7.218, 16.344], [5.469, 6.132, 16.241], [0.67, 5.264, 17.279], [5.682, 4.546, 17.583], [2.604, 3.489, 17.382], [1.532, 8.684, 17.393], [6.252, 7.659, 17.319], [3.853, 6.417, 17.505], [2.109, 11.493, 17.436], [7.105, 10.775, 17.759], [4.069, 9.487, 17.328], [8.199, 2.662, 17.38], [5.09, 1.303, 17.646], [1.102, 3.853, 18.867], [6.341, 2.723, 18.612], [3.258, 1.766, 18.722], [1.86, 6.802, 18.553], [7.12, 5.969, 18.614], [3.886, 4.69, 18.782], [2.682, 9.727, 18.889], [7.73, 8.915, 18.786], [4.82, 7.949, 18.833], [0.399, 0.892, 18.686], [5.286, 10.82, 18.868], [0.224, 7.155, 20.036], [5.261, 6.036, 19.679], [2.128, 5.389, 20.098], [0.833, 10.477, 19.763], [5.912, 9.278, 20.24], [2.676, 8.019, 20.053], [1.632, 2.059, 20.171], [6.499, 0.981, 19.724], [3.309, 11.388, 19.873], [7.108, 4.225, 19.822], [4.648, 2.956, 19.959], [0.392, 5.308, 21.253], [5.573, 4.453, 21.221], [2.784, 3.576, 21.108], [1.207, 8.699, 21.294], [6.394, 7.443, 21.236], [3.745, 6.49, 20.896], [1.865, 11.619, 21.359], [7.2, 10.751, 21.151], [4.073, 9.498, 21.292], [7.713, 2.371, 21.021], [4.837, 1.117, 21.084], [7.379, 9.02, 22.343], [4.404, 7.627, 22.518], [1.684, 6.842, 22.367], [0.083, 0.966, 22.594], [5.438, 10.79, 22.38], [2.494, 9.943, 22.776], [0.995, 3.384, 22.333], [5.836, 2.578, 22.243], [3.147, 1.825, 22.322], [6.815, 5.811, 22.699], [3.7, 5.059, 22.471]]}}, {"contact_face": "(100)", "contact_strains_percent": [3.7, -2.2], "area_angstrom2": 113.7, "formula": "As65Ga65Mo83N85", "electron_barrier_eV": 0.7, "hole_barrier_eV": 0.52, "interface_energy_J_per_m2": 1.29, "rough_electron_barriers_at_the_semiconductors_upper_and_lower_faces_from_the_field_in_its_middle_eV": [0.76, 0.65], "k_mesh": [4, 2, 1], "largest_force_eV_per_angstrom": 0.511, "relaxation_settled": false, "thickest_mixed_layer_angstrom": 0.0, "contact_atoms": 168, "contact_atoms_over_3.6_angstrom_from_the_semiconductors": 125, "structure_from_the_learned_potential": {"lattice_angstrom": [[4.01, 5.671, 0.0], [-12.029, 11.341, 0.0], [2.628, -4.377, 41.924]], "species": ["N", "N", "N", "N", "N", "N", "N", "N", "N", "Mo", "N", "N", "Mo", "Mo", "N", "Mo", "Mo", "Mo", "Mo", "Mo", "Mo", "Mo", "Mo", "Mo", "Mo", "Mo", "Mo", "Mo", "Mo", "N", "N", "Mo", "N", "Mo", "Mo", "Mo", "N", "N", "N", "N", "N", "Mo", "N", "N", "N", "Mo", "Mo", "N", "N", "As", "Ga", "Ga", "As", "Ga", "As", "As", "As", "Ga", "Ga", "As", "As", "As", "Ga", "Ga", "As", "Ga", "Ga", "Ga", "As", "Ga", "Ga", "Ga", "Ga", "As", "Ga", "As", "As", "As", "As", "Ga", "As", "Ga", "As", "Ga", "As", "Ga", "As", "Ga", "As", "Ga", "As", "Ga", "As", "Ga", "As", "Ga", "As", "Ga", "As", "Ga", "As", "Ga", "As", "Ga", "As", "Ga", "As", "Ga", "As", "Ga", "As", "Ga", "As", "Ga", "As", "Ga", "As", "Ga", "As", "Ga", "As", "Ga", "As", "Ga", "As", "Ga", "As", "Ga", "As", "Ga", "As", "Ga", "As", "Ga", "As", "Ga", "As", "Ga", "As", "Ga", "As", "Ga", "As", "Ga", "As", "Ga", "As", "Ga", "As", "As", "As", "As", "As", "As", "Ga", "Ga", "Ga", "Ga", "Ga", "Ga", "Ga", "Ga", "Ga", "As", "As", "As", "Ga", "As", "As", "Ga", "Ga", "As", "As", "As", "As", "Ga", "Ga", "As", "Ga", "Mo", "N", "Mo", "N", "N", "N", "N", "N", "N", "Mo", "N", "Mo", "N", "N", "N", "Mo", "N", "Mo", "Mo", "Mo", "Mo", "Mo", "Mo", "Mo", "Mo", "Mo", "Mo", "Mo", "Mo", "Mo", "Mo", "Mo", "N", "N", "Mo", "N", "N", "Mo", "Mo", "N", "N", "N", "N", "N", "N", "N", "N", "N", "N", "N", "N", "N", "N", "N", "N", "N", "N", "N", "N", "Mo", "Mo", "Mo", "Mo", "Mo", "Mo", "Mo", "Mo", "Mo", "Mo", "Mo", "Mo", "N", "N", "N", "N", "N", "N", "N", "N", "N", "N", "N", "N", "Mo", "Mo", "Mo", "Mo", "Mo", "Mo", "Mo", "Mo", "Mo", "Mo", "Mo", "Mo", "N", "N", "N", "N", "N", "N", "N", "N", "N", "N", "N", "N", "Mo", "Mo", "Mo", "Mo", "Mo", "Mo", "Mo", "Mo", "Mo", "Mo", "Mo", "Mo"], "cartesian_positions_angstrom": [[-0.361, 9.881, -16.718], [1.527, 7.04, -16.733], [-5.504, 6.915, -16.767], [-8.431, 12.633, -16.667], [-4.516, 11.055, -16.686], [-10.662, 11.075, -16.809], [-0.209, 3.009, -16.65], [-1.487, 5.584, -16.71], [-2.603, 8.213, -16.717], [-4.7, 8.948, -16.838], [-6.763, 9.442, -16.822], [2.732, 4.548, -16.72], [-3.484, 6.32, -16.823], [-8.623, 10.528, -16.747], [-5.39, 14.133, -16.74], [-2.256, 3.601, -16.732], [-0.511, 7.799, -16.684], [-6.268, 12.202, -16.745], [-10.151, 13.915, -16.69], [-2.344, 10.646, -16.715], [-7.41, 14.814, -16.74], [-0.391, 0.889, -16.662], [-7.514, 7.481, -16.712], [0.669, 5.098, -16.703], [-10.576, 11.964, -14.887], [-1.057, 5.971, -14.762], [-6.806, 10.274, -14.859], [-2.84, 8.846, -14.74], [-7.93, 12.925, -14.745], [-4.891, 9.085, -14.765], [-8.846, 10.803, -14.707], [-4.035, 11.253, -14.672], [-3.192, 6.516, -14.711], [1.314, 7.418, -14.644], [-3.889, 4.606, -14.67], [-8.741, 16.121, -14.644], [-1.953, 3.811, -14.66], [-7.17, 14.8, -14.668], [-1.989, 10.703, -14.619], [1.013, 5.338, -14.606], [-0.534, 1.165, -14.582], [0.116, 3.542, -14.586], [-0.681, 8.01, -14.567], [-6.004, 12.182, -14.597], [-7.342, 7.517, -14.582], [-9.01, 8.754, -14.645], [-5.276, 7.046, -14.304], [-9.906, 13.839, -14.311], [-5.205, 7.198, -12.624], [-7.698, 9.902, -12.246], [-10.043, 14.273, -12.182], [-2.201, 2.452, -12.086], [-8.061, 15.77, -12.096], [-5.992, 14.368, -12.077], [-3.961, 10.278, -12.085], [-3.886, 4.299, -12.053], [-0.228, 4.006, -12.021], [-1.988, 8.832, -11.833], [-5.742, 8.677, -11.512], [-10.018, 12.716, -10.198], [-5.996, 12.836, -10.13], [-2.001, 7.117, -10.086], [-7.984, 11.346, -10.166], [-0.052, 5.577, -10.08], [1.934, 6.966, -9.963], [-3.988, 5.7, -10.035], [-8.052, 17.011, -10.008], [-3.942, 11.508, -9.965], [-5.93, 7.144, -9.703], [-10.022, 14.13, -8.101], [-2.041, 2.8, -8.024], [-6.008, 14.183, -8.037], [-1.987, 8.508, -8.031], [-8.024, 9.975, -8.075], [-6.0, 8.626, -7.856], [-0.03, 4.196, -8.042], [-3.995, 4.254, -8.029], [-8.018, 15.573, -8.024], [-3.98, 9.973, -8.025], [-8.019, 11.341, -6.015], [-6.015, 12.759, -6.015], [-4.01, 5.671, -6.015], [-2.005, 7.088, -6.015], [-4.01, 11.341, -6.015], [-6.015, 7.088, -6.015], [0.0, 0.0, -6.015], [-10.024, 12.759, -6.015], [0.0, 5.671, -6.015], [2.005, 7.088, -6.015], [-6.015, 14.176, -4.01], [-8.019, 9.924, -4.01], [-2.005, 8.506, -4.01], [-4.01, 4.253, -4.01], [-6.015, 8.506, -4.01], [-4.01, 9.924, -4.01], [2.005, 2.835, -4.01], [-8.019, 15.594, -4.01], [-2.005, 2.835, -4.01], [0.0, 4.253, -4.01], [-8.019, 11.341, -2.005], [-6.015, 12.759, -2.005], [-4.01, 5.671, -2.005], [-2.005, 7.088, -2.005], [-4.01, 11.341, -2.005], [-6.015, 7.088, -2.005], [4.01, 5.671, -2.005], [-10.024, 12.759, -2.005], [0.0, 5.671, -2.005], [2.005, 7.088, -2.005], [-6.015, 14.176, 0.0], [-8.019, 9.924, 0.0], [-2.005, 8.506, 0.0], [-4.01, 4.253, 0.0], [-6.015, 8.506, 0.0], [-4.01, 9.924, 0.0], [2.005, 2.835, 0.0], [-8.019, 15.594, 0.0], [-2.005, 2.835, 0.0], [0.0, 4.253, 0.0], [-8.019, 11.341, 2.005], [-6.015, 12.759, 2.005], [-4.01, 5.671, 2.005], [-2.005, 7.088, 2.005], [-4.01, 11.341, 2.005], [-6.015, 7.088, 2.005], [0.0, 0.0, 2.005], [-10.024, 12.759, 2.005], [0.0, 5.671, 2.005], [2.005, 7.088, 2.005], [-6.015, 14.176, 4.01], [-8.019, 9.924, 4.01], [-2.005, 8.506, 4.01], [-4.01, 4.253, 4.01], [-6.015, 8.506, 4.01], [-4.01, 9.924, 4.01], [2.005, 2.835, 4.01], [-8.019, 15.594, 4.01], [-2.005, 2.835, 4.01], [0.0, 4.253, 4.01], [-8.019, 11.341, 6.015], [-6.015, 12.759, 6.015], [-4.01, 5.671, 6.015], [-2.005, 7.088, 6.015], [-4.01, 11.341, 6.015], [-6.015, 7.088, 6.015], [0.0, 0.0, 6.015], [-10.024, 12.759, 6.015], [0.0, 5.671, 6.015], [2.005, 7.088, 6.015], [0.005, 4.254, 7.992], [-8.034, 9.916, 8.022], [-3.99, 4.304, 8.025], [-8.039, 15.534, 8.03], [-4.014, 9.945, 8.062], [-1.982, 8.566, 7.98], [-6.027, 8.531, 7.994], [-2.001, 2.851, 7.998], [-10.059, 14.159, 8.007], [-6.007, 14.117, 8.108], [-3.954, 5.81, 9.986], [-0.001, 5.713, 9.956], [-8.084, 11.371, 9.995], [-8.053, 16.93, 10.051], [-1.927, 7.157, 9.943], [-10.109, 12.685, 9.951], [-6.041, 7.122, 10.003], [-4.008, 11.289, 10.16], [2.008, 7.092, 10.012], [-6.02, 12.706, 10.211], [-1.976, 3.276, 11.564], [-6.18, 8.635, 11.885], [-3.964, 4.542, 12.032], [-8.247, 15.376, 11.989], [0.123, 4.316, 11.94], [-8.151, 10.126, 12.066], [-10.217, 13.843, 12.079], [-1.565, 8.275, 12.094], [-3.572, 9.796, 12.175], [-6.064, 14.273, 12.205], [-5.042, 8.911, 14.124], [-5.847, 13.889, 14.331], [-3.878, 5.608, 14.549], [-1.976, 5.25, 14.358], [0.808, 6.651, 14.349], [-5.974, 6.505, 14.569], [-10.947, 11.125, 14.481], [-8.46, 12.568, 14.59], [-0.448, 2.539, 14.446], [-8.004, 15.092, 14.587], [-7.114, 9.166, 14.658], [-8.741, 10.488, 14.685], [-0.74, 9.384, 14.652], [-4.826, 10.821, 14.64], [-3.397, 7.818, 14.516], [-0.108, 4.784, 14.522], [2.008, 3.97, 14.57], [-10.56, 13.157, 14.63], [-1.23, 7.376, 14.572], [-2.752, 10.297, 14.724], [2.878, 6.237, 14.614], [-3.897, 12.948, 14.762], [-6.522, 12.025, 14.88], [0.708, 6.579, 16.409], [-6.206, 6.472, 16.696], [-0.422, 2.243, 16.486], [-5.857, 13.793, 16.74], [-8.375, 12.263, 16.676], [-7.324, 9.106, 16.706], [-7.303, 16.657, 16.541], [-2.122, 4.977, 16.484], [2.137, 3.618, 16.539], [-7.858, 14.5, 16.744], [-9.259, 10.189, 16.748], [-3.269, 7.463, 16.488], [0.023, 4.435, 16.647], [2.671, 5.855, 16.646], [-0.538, 9.05, 16.67], [-4.572, 10.364, 16.689], [-2.476, 2.911, 16.618], [-6.613, 11.067, 16.788], [-5.284, 8.325, 16.801], [-4.295, 12.384, 16.666], [-2.639, 9.478, 16.649], [-1.285, 6.993, 16.756], [-4.236, 5.543, 16.696], [-10.437, 12.937, 16.863], [-3.109, 7.886, 18.73], [-6.056, 6.523, 18.87], [-4.817, 10.737, 18.798], [-7.195, 9.116, 18.857], [-5.97, 13.93, 18.905], [-8.61, 12.526, 18.814], [-11.018, 10.909, 18.719], [1.935, 3.879, 18.719], [-0.612, 2.487, 18.71], [0.968, 6.575, 18.68], [-2.061, 5.178, 18.613], [-0.695, 9.52, 18.78], [-6.55, 11.933, 18.747], [-8.943, 10.35, 18.937], [-8.036, 14.769, 18.987], [-10.649, 13.128, 18.979], [3.008, 5.973, 18.909], [-0.037, 4.72, 18.922], [-2.701, 3.068, 18.767], [-1.076, 7.207, 18.894], [-4.019, 5.931, 18.965], [-2.74, 10.112, 18.663], [-5.089, 8.635, 18.952], [-8.027, 7.25, 18.656], [-5.528, 8.392, 21.058], [-3.966, 12.544, 20.892], [-6.36, 11.403, 20.928], [-9.41, 10.091, 21.034], [-7.925, 14.239, 21.004], [-10.407, 12.742, 21.082], [2.554, 5.677, 20.999], [-0.025, 4.244, 20.986], [-2.439, 2.679, 20.929], [-1.487, 6.952, 21.023], [-4.002, 5.504, 21.036], [-2.458, 9.671, 20.83], [-8.375, 11.983, 20.84], [-11.418, 10.788, 20.872], [2.043, 3.514, 20.838], [-0.427, 1.992, 20.813], [0.562, 6.422, 20.811], [-2.112, 4.772, 20.732], [-0.5, 8.918, 20.805], [-3.495, 7.746, 20.823], [-5.99, 6.244, 21.02], [-4.47, 10.412, 20.908], [-7.398, 9.468, 20.911], [-5.76, 13.563, 21.095], [-7.133, 9.697, 23.108], [-6.111, 13.857, 23.114], [-8.446, 12.203, 23.022], [-11.258, 10.843, 23.026], [1.823, 3.732, 22.987], [-0.504, 2.071, 22.958], [0.659, 6.426, 22.976], [-2.261, 4.923, 22.908], [-0.642, 8.922, 23.003], [-3.315, 7.934, 22.991], [-6.283, 6.488, 23.076], [-4.552, 10.467, 23.033], [-10.377, 13.008, 23.255], [2.772, 5.74, 23.202], [-0.178, 4.464, 23.21], [-2.47, 2.866, 23.165], [-1.366, 6.983, 23.217], [-4.185, 5.996, 23.144], [-2.5, 10.077, 22.883], [-5.327, 8.556, 23.247], [-8.062, 7.705, 23.082], [-6.274, 11.708, 23.069], [-9.177, 10.172, 23.234], [-8.131, 14.485, 23.169]]}, "structure_relaxed_in_r2scan": {"lattice_angstrom": [[4.01, 5.671, 0.0], [-12.029, 11.341, 0.0], [2.527, -4.727, 42.119]], "species": ["N", "N", "N", "N", "N", "N", "N", "N", "N", "Mo", "N", "N", "Mo", "Mo", "N", "Mo", "Mo", "Mo", "Mo", "Mo", "Mo", "Mo", "Mo", "Mo", "Mo", "Mo", "Mo", "Mo", "Mo", "N", "N", "Mo", "N", "Mo", "Mo", "Mo", "N", "N", "N", "N", "N", "Mo", "N", "N", "N", "Mo", "Mo", "N", "N", "As", "Ga", "Ga", "As", "Ga", "As", "As", "As", "Ga", "Ga", "As", "As", "As", "Ga", "Ga", "As", "Ga", "Ga", "Ga", "As", "Ga", "Ga", "Ga", "Ga", "As", "Ga", "As", "As", "As", "As", "Ga", "As", "Ga", "As", "Ga", "As", "Ga", "As", "Ga", "As", "Ga", "As", "Ga", "As", "Ga", "As", "Ga", "As", "Ga", "As", "Ga", "As", "Ga", "As", "Ga", "As", "Ga", "As", "Ga", "As", "Ga", "As", "Ga", "As", "Ga", "As", "Ga", "As", "Ga", "As", "Ga", "As", "Ga", "As", "Ga", "As", "Ga", "As", "Ga", "As", "Ga", "As", "Ga", "As", "Ga", "As", "Ga", "As", "Ga", "As", "Ga", "As", "Ga", "As", "Ga", "As", "Ga", "As", "Ga", "As", "As", "As", "As", "As", "As", "Ga", "Ga", "Ga", "Ga", "Ga", "Ga", "Ga", "Ga", "Ga", "As", "As", "As", "Ga", "As", "As", "Ga", "Ga", "As", "As", "As", "As", "Ga", "Ga", "As", "Ga", "Mo", "N", "Mo", "N", "N", "N", "N", "N", "N", "Mo", "N", "Mo", "N", "N", "N", "Mo", "N", "Mo", "Mo", "Mo", "Mo", "Mo", "Mo", "Mo", "Mo", "Mo", "Mo", "Mo", "Mo", "Mo", "Mo", "Mo", "N", "N", "Mo", "N", "N", "Mo", "Mo", "N", "N", "N", "N", "N", "N", "N", "N", "N", "N", "N", "N", "N", "N", "N", "N", "N", "N", "N", "N", "Mo", "Mo", "Mo", "Mo", "Mo", "Mo", "Mo", "Mo", "Mo", "Mo", "Mo", "Mo", "N", "N", "N", "N", "N", "N", "N", "N", "N", "N", "N", "N", "Mo", "Mo", "Mo", "Mo", "Mo", "Mo", "Mo", "Mo", "Mo", "Mo", "Mo", "Mo", "N", "N", "N", "N", "N", "N", "N", "N", "N", "N", "N", "N", "Mo", "Mo", "Mo", "Mo", "Mo", "Mo", "Mo", "Mo", "Mo", "Mo", "Mo", "Mo"], "cartesian_positions_angstrom": [[-0.244, 10.065, -16.768], [1.594, 7.099, -16.894], [-5.498, 6.934, -16.743], [-8.458, 12.573, -16.848], [-4.524, 11.086, -16.762], [-10.579, 11.117, -16.903], [-0.184, 3.052, -16.751], [-1.548, 5.652, -16.789], [-2.479, 8.41, -16.736], [-4.708, 8.95, -16.875], [-6.711, 9.405, -16.818], [2.734, 4.637, -16.782], [-3.442, 6.538, -16.861], [-8.608, 10.497, -16.809], [-5.414, 14.094, -16.941], [-2.232, 3.656, -16.878], [-0.402, 7.906, -16.807], [-6.337, 12.131, -16.86], [-10.148, 13.969, -16.881], [-2.344, 10.622, -16.71], [-7.406, 14.882, -16.938], [-0.356, 0.943, -16.793], [-7.57, 7.485, -16.726], [0.664, 5.188, -16.8], [-10.516, 12.056, -15.007], [-1.03, 6.004, -14.836], [-6.869, 10.19, -14.878], [-2.966, 8.818, -14.623], [-8.0, 13.038, -14.91], [-4.965, 9.117, -14.786], [-8.912, 10.802, -14.774], [-4.053, 11.244, -14.695], [-3.179, 6.614, -14.686], [1.478, 7.391, -14.674], [-3.977, 4.783, -14.636], [-8.71, 16.226, -14.694], [-1.968, 3.869, -14.792], [-7.224, 14.889, -14.843], [-1.975, 10.593, -14.582], [1.066, 5.418, -14.643], [-0.466, 1.294, -14.669], [0.156, 3.651, -14.678], [-0.47, 8.011, -14.688], [-6.127, 12.11, -14.741], [-7.414, 7.501, -14.616], [-9.117, 8.747, -14.782], [-5.378, 7.046, -14.311], [-9.95, 13.981, -14.72], [-5.346, 7.23, -12.648], [-7.783, 9.93, -12.226], [-10.088, 14.441, -11.619], [-2.239, 2.504, -12.151], [-8.112, 15.732, -12.141], [-6.016, 14.314, -12.151], [-4.009, 10.221, -12.133], [-3.92, 4.306, -12.044], [-0.211, 4.034, -12.061], [-1.976, 8.718, -12.045], [-5.845, 8.687, -11.51], [-10.018, 12.679, -10.013], [-5.992, 12.848, -10.126], [-2.019, 7.147, -10.113], [-7.948, 11.333, -10.143], [-0.068, 5.63, -10.102], [1.931, 7.027, -9.999], [-3.991, 5.703, -10.047], [-8.087, 17.017, -10.03], [-3.941, 11.48, -9.999], [-5.944, 7.128, -9.704], [-10.039, 14.169, -8.018], [-2.039, 2.809, -8.026], [-6.009, 14.184, -8.04], [-1.988, 8.511, -8.046], [-8.019, 9.972, -8.057], [-6.007, 8.615, -7.856], [-0.038, 4.234, -8.062], [-3.997, 4.269, -8.038], [-8.024, 15.586, -8.036], [-3.988, 9.971, -8.039], [-8.019, 11.341, -6.015], [-6.015, 12.759, -6.015], [-4.01, 5.671, -6.015], [-2.005, 7.088, -6.015], [-4.01, 11.341, -6.015], [-6.015, 7.088, -6.015], [0.0, 0.0, -6.015], [-10.024, 12.759, -6.015], [0.0, 5.671, -6.015], [2.005, 7.088, -6.015], [-6.015, 14.176, -4.01], [-8.019, 9.924, -4.01], [-2.005, 8.506, -4.01], [-4.01, 4.253, -4.01], [-6.015, 8.506, -4.01], [-4.01, 9.924, -4.01], [2.005, 2.835, -4.01], [-8.019, 15.594, -4.01], [-2.005, 2.835, -4.01], [0.0, 4.253, -4.01], [-8.019, 11.341, -2.005], [-6.015, 12.759, -2.005], [-4.01, 5.671, -2.005], [-2.005, 7.088, -2.005], [-4.01, 11.341, -2.005], [-6.015, 7.088, -2.005], [4.01, 5.671, -2.005], [-10.024, 12.759, -2.005], [0.0, 5.671, -2.005], [2.005, 7.088, -2.005], [-6.015, 14.176, 0.0], [-8.019, 9.924, 0.0], [-2.005, 8.506, 0.0], [-4.01, 4.253, 0.0], [-6.015, 8.506, 0.0], [-4.01, 9.924, 0.0], [2.005, 2.835, 0.0], [-8.019, 15.594, 0.0], [-2.005, 2.835, 0.0], [0.0, 4.253, 0.0], [-8.019, 11.341, 2.005], [-6.015, 12.759, 2.005], [-4.01, 5.671, 2.005], [-2.005, 7.088, 2.005], [-4.01, 11.341, 2.005], [-6.015, 7.088, 2.005], [0.0, 0.0, 2.005], [-10.024, 12.759, 2.005], [0.0, 5.671, 2.005], [2.005, 7.088, 2.005], [-6.015, 14.176, 4.01], [-8.019, 9.924, 4.01], [-2.005, 8.506, 4.01], [-4.01, 4.253, 4.01], [-6.015, 8.506, 4.01], [-4.01, 9.924, 4.01], [2.005, 2.835, 4.01], [-8.019, 15.594, 4.01], [-2.005, 2.835, 4.01], [0.0, 4.253, 4.01], [-8.019, 11.341, 6.015], [-6.015, 12.759, 6.015], [-4.01, 5.671, 6.015], [-2.005, 7.088, 6.015], [-4.01, 11.341, 6.015], [-6.015, 7.088, 6.015], [0.0, 0.0, 6.015], [-10.024, 12.759, 6.015], [0.0, 5.671, 6.015], [2.005, 7.088, 6.015], [0.016, 4.26, 7.99], [-8.023, 9.917, 8.005], [-3.99, 4.292, 8.02], [-8.032, 15.554, 8.028], [-4.0, 9.932, 8.046], [-1.979, 8.549, 7.982], [-6.016, 8.511, 8.023], [-1.993, 2.851, 8.017], [-10.051, 14.171, 7.987], [-6.006, 14.143, 8.066], [-3.942, 5.744, 10.013], [0.019, 5.722, 9.941], [-8.078, 11.411, 9.933], [-8.063, 16.948, 10.047], [-1.934, 7.122, 9.927], [-10.112, 12.703, 9.914], [-6.001, 7.107, 10.067], [-3.969, 11.279, 10.13], [2.017, 7.117, 10.047], [-5.987, 12.694, 10.102], [-1.989, 3.237, 11.743], [-6.021, 8.806, 11.848], [-4.017, 4.487, 12.074], [-8.241, 15.361, 11.948], [0.093, 4.358, 11.932], [-8.1, 10.137, 11.985], [-10.285, 13.875, 12.036], [-1.67, 8.238, 12.087], [-3.698, 9.74, 12.113], [-6.048, 14.315, 11.989], [-5.232, 8.764, 14.597], [-6.0, 13.924, 14.083], [-3.902, 5.556, 14.589], [-1.997, 5.034, 14.447], [0.779, 6.574, 14.357], [-6.18, 6.397, 14.633], [-11.043, 11.054, 14.548], [-8.603, 12.626, 14.491], [-0.575, 2.401, 14.334], [-7.983, 14.923, 14.556], [-7.265, 9.1, 14.396], [-8.803, 10.472, 14.513], [-0.88, 9.347, 14.681], [-5.01, 10.839, 14.555], [-3.396, 7.759, 14.541], [-0.046, 4.687, 14.53], [1.988, 3.888, 14.548], [-10.652, 13.111, 14.533], [-1.349, 7.232, 14.51], [-2.969, 10.103, 14.695], [2.842, 6.051, 14.626], [-4.107, 12.982, 14.8], [-6.629, 12.09, 14.776], [0.596, 6.489, 16.392], [-6.441, 6.153, 16.624], [-0.583, 2.208, 16.36], [-6.081, 13.879, 16.543], [-8.516, 12.145, 16.485], [-7.3, 9.349, 16.479], [-7.378, 16.328, 16.51], [-2.225, 5.07, 16.456], [1.696, 3.473, 16.494], [-8.172, 14.402, 16.795], [-9.265, 10.242, 16.762], [-3.361, 7.331, 16.533], [-0.108, 4.493, 16.829], [2.66, 5.859, 16.734], [-0.657, 8.836, 16.512], [-4.755, 10.372, 16.548], [-2.677, 2.982, 16.778], [-6.504, 11.692, 16.811], [-5.366, 8.314, 16.667], [-4.104, 13.159, 16.815], [-2.756, 9.708, 16.829], [-1.357, 6.995, 17.048], [-4.304, 5.524, 16.796], [-10.695, 12.817, 16.908], [-3.377, 7.62, 18.822], [-6.242, 6.368, 18.834], [-4.865, 10.555, 18.767], [-7.321, 9.156, 18.72], [-6.096, 13.806, 18.768], [-8.636, 12.317, 18.792], [-11.188, 10.703, 18.809], [1.835, 3.737, 18.826], [-0.704, 2.27, 18.804], [0.794, 6.428, 18.876], [-2.234, 5.034, 18.836], [-0.817, 9.13, 18.845], [-6.571, 11.795, 19.052], [-9.112, 10.238, 18.987], [-8.184, 14.486, 19.028], [-10.726, 12.936, 19.015], [2.862, 5.829, 18.99], [-0.188, 4.51, 19.013], [-2.765, 2.951, 18.995], [-1.262, 7.02, 19.088], [-4.288, 5.67, 19.058], [-2.83, 9.974, 19.022], [-5.281, 8.515, 19.049], [-8.164, 7.273, 19.082], [-5.693, 8.139, 21.076], [-4.063, 12.278, 21.026], [-6.479, 11.346, 21.12], [-9.506, 9.956, 21.072], [-7.988, 14.026, 21.075], [-10.555, 12.559, 21.137], [2.499, 5.567, 21.076], [-0.034, 4.019, 21.124], [-2.59, 2.451, 21.104], [-1.62, 6.725, 21.184], [-4.07, 5.2, 21.083], [-2.7, 9.288, 21.016], [-8.501, 11.801, 20.839], [-11.596, 10.463, 20.861], [1.972, 3.289, 20.888], [-0.526, 1.836, 20.857], [0.409, 6.138, 20.91], [-2.092, 4.499, 20.857], [-0.638, 8.666, 20.93], [-3.702, 7.368, 20.915], [-6.087, 6.005, 20.977], [-4.606, 10.211, 20.888], [-7.572, 9.232, 20.845], [-5.866, 13.411, 20.932], [-7.425, 9.269, 23.008], [-6.075, 13.562, 23.11], [-8.49, 11.951, 23.048], [-11.419, 10.516, 23.079], [1.866, 3.469, 23.113], [-0.538, 1.954, 23.091], [0.626, 6.127, 23.121], [-2.242, 4.588, 23.074], [-0.721, 8.702, 23.146], [-3.536, 7.376, 23.097], [-6.267, 6.148, 23.117], [-4.664, 10.186, 23.003], [-10.461, 12.718, 23.38], [2.691, 5.7, 23.355], [-0.213, 4.253, 23.38], [-2.585, 2.487, 23.372], [-1.418, 6.687, 23.351], [-4.286, 5.377, 23.326], [-2.544, 9.782, 23.098], [-5.473, 8.306, 23.31], [-8.078, 7.302, 23.342], [-6.302, 11.458, 23.3], [-9.314, 10.083, 23.358], [-8.165, 14.152, 23.284]]}}, {"contact_face": "(311)", "contact_strains_percent": [3.3, -5.3], "area_angstrom2": 91.0, "formula": "As52Ga52Mo51N55", "electron_barrier_eV": 0.56, "hole_barrier_eV": 0.66, "interface_energy_J_per_m2": 1.17, "rough_electron_barriers_at_the_semiconductors_upper_and_lower_faces_from_the_field_in_its_middle_eV": [0.69, 0.44], "k_mesh": [4, 2, 1], "largest_force_eV_per_angstrom": 0.096, "relaxation_settled": true, "thickest_mixed_layer_angstrom": 0.0, "contact_atoms": 106, "contact_atoms_over_3.6_angstrom_from_the_semiconductors": 76, "structure_from_the_learned_potential": {"lattice_angstrom": [[4.01, 5.671, 0.0], [-12.029, 5.671, 0.0], [-1.722, 1.359, 39.643]], "species": ["Mo", "Mo", "Mo", "Mo", "Mo", "Mo", "N", "N", "N", "N", "N", "N", "Mo", "Mo", "Mo", "N", "N", "N", "N", "N", "Mo", "Mo", "Mo", "Mo", "Mo", "Mo", "Mo", "Mo", "N", "N", "N", "N", "N", "N", "N", "Ga", "As", "Ga", "Ga", "Ga", "As", "As", "As", "As", "As", "Ga", "As", "As", "Ga", "Ga", "Ga", "Ga", "Ga", "Ga", "Ga", "As", "As", "As", "As", "Ga", "As", "Ga", "As", "Ga", "As", "Ga", "As", "Ga", "As", "Ga", "As", "Ga", "As", "Ga", "As", "Ga", "As", "Ga", "As", "Ga", "As", "Ga", "As", "Ga", "As", "Ga", "As", "Ga", "As", "Ga", "As", "Ga", "As", "Ga", "As", "Ga", "As", "Ga", "As", "Ga", "As", "Ga", "As", "Ga", "As", "Ga", "As", "Ga", "As", "Ga", "As", "Ga", "As", "Ga", "As", "As", "As", "As", "As", "Ga", "Ga", "Ga", "Ga", "Ga", "Ga", "As", "Ga", "As", "Ga", "As", "As", "Ga", "Ga", "As", "As", "As", "Ga", "As", "Ga", "N", "Mo", "Mo", "Mo", "Mo", "N", "N", "N", "N", "N", "N", "N", "N", "N", "N", "Mo", "Mo", "Mo", "Mo", "Mo", "N", "Mo", "N", "Mo", "Mo", "Mo", "Mo", "Mo", "Mo", "N", "N", "N", "N", "N", "N", "Mo", "Mo", "Mo", "Mo", "Mo", "Mo", "N", "N", "N", "N", "N", "N", "Mo", "Mo", "Mo", "Mo", "Mo", "Mo", "N", "N", "N", "N", "N", "N", "Mo", "Mo", "Mo", "Mo", "Mo", "Mo", "N", "N", "N", "N", "N", "N"], "cartesian_positions_angstrom": [[-3.556, 8.741, -17.361], [-2.244, 3.196, -17.347], [-2.931, 5.782, -17.385], [2.437, 5.809, -17.307], [-8.969, 8.866, -17.204], [-8.202, 5.655, -17.196], [0.891, 7.058, -16.564], [-4.5, 6.993, -16.563], [-9.836, 7.049, -16.473], [-5.319, 9.577, -16.531], [1.299, 4.202, -16.445], [-4.103, 4.268, -16.524], [-6.383, 7.654, -15.657], [-0.894, 7.122, -15.432], [0.674, 2.52, -15.442], [-0.495, 0.808, -15.556], [-1.164, 3.414, -15.316], [-2.742, 8.613, -15.268], [-7.043, 5.778, -15.265], [-7.925, 8.912, -15.199], [-8.927, 6.914, -14.74], [-5.423, 4.365, -14.979], [-4.484, 9.981, -14.754], [-3.697, 6.875, -14.678], [-2.82, 4.458, -14.859], [1.732, 7.172, -14.623], [-7.983, 10.641, -14.41], [0.034, 4.942, -14.342], [-10.158, 5.301, -14.258], [-1.788, 6.033, -14.072], [-5.357, 8.072, -14.012], [-4.003, 2.782, -14.369], [1.62, 2.336, -13.858], [1.846, 5.481, -13.868], [-4.324, 5.241, -13.548], [-1.963, 2.607, -12.205], [-7.908, 4.358, -12.128], [-1.961, 8.753, -11.578], [-5.867, 8.539, -12.161], [1.848, 2.924, -12.007], [-8.023, 9.792, -12.0], [-0.166, 4.258, -11.886], [-3.912, 4.315, -11.894], [-10.056, 7.035, -10.102], [-5.997, 7.148, -10.1], [-7.991, 5.73, -10.075], [-1.974, 7.07, -9.904], [-2.012, 1.388, -10.051], [-8.034, 11.283, -10.035], [0.023, 5.661, -9.93], [-4.031, 5.772, -9.926], [-10.019, 8.452, -8.058], [-6.011, 8.519, -8.038], [-1.992, 2.803, -8.036], [-2.014, 8.563, -7.953], [-8.024, 4.292, -8.055], [-8.032, 9.899, -8.019], [-3.989, 4.251, -8.015], [0.008, 4.209, -7.987], [-8.019, 5.671, -6.015], [-6.015, 7.088, -6.015], [-4.01, 5.671, -6.015], [-2.005, 7.088, -6.015], [0.0, 0.0, -6.015], [-10.024, 7.088, -6.015], [0.0, 5.671, -6.015], [-2.005, 1.418, -6.015], [-6.015, 8.506, -4.01], [-8.019, 4.253, -4.01], [-6.015, 2.835, -4.01], [-4.01, 4.253, -4.01], [2.005, 2.835, -4.01], [-8.019, 9.924, -4.01], [-2.005, 2.835, -4.01], [0.0, 4.253, -4.01], [-8.019, 5.671, -2.005], [-6.015, 7.088, -2.005], [-4.01, 5.671, -2.005], [-2.005, 7.088, -2.005], [-12.029, 5.671, -2.005], [-10.024, 7.088, -2.005], [0.0, 5.671, -2.005], [-2.005, 1.418, -2.005], [-6.015, 8.506, 0.0], [-8.019, 4.253, 0.0], [-6.015, 2.835, 0.0], [-4.01, 4.253, 0.0], [2.005, 2.835, 0.0], [-8.019, 9.924, 0.0], [-2.005, 2.835, 0.0], [0.0, 4.253, 0.0], [-8.019, 5.671, 2.005], [-6.015, 7.088, 2.005], [-4.01, 5.671, 2.005], [-2.005, 7.088, 2.005], [0.0, 0.0, 2.005], [-10.024, 7.088, 2.005], [0.0, 5.671, 2.005], [-2.005, 1.418, 2.005], [-6.015, 8.506, 4.01], [-8.019, 4.253, 4.01], [-6.015, 2.835, 4.01], [-4.01, 4.253, 4.01], [-10.024, 8.506, 4.01], [-8.019, 9.924, 4.01], [-2.005, 2.835, 4.01], [0.0, 4.253, 4.01], [-8.019, 5.671, 6.015], [-6.015, 7.088, 6.015], [-4.01, 5.671, 6.015], [-2.005, 7.088, 6.015], [0.0, 0.0, 6.015], [-10.024, 7.088, 6.015], [0.0, 5.671, 6.015], [-2.005, 1.418, 6.015], [-4.013, 4.225, 8.013], [-8.007, 4.238, 8.014], [-0.008, 4.293, 8.037], [-8.036, 9.933, 8.047], [-6.028, 8.522, 7.998], [-10.049, 8.532, 8.0], [-2.007, 8.474, 8.024], [-1.978, 2.833, 8.042], [-8.107, 5.734, 9.951], [-3.976, 5.671, 9.98], [-10.07, 7.11, 9.964], [-8.038, 11.301, 10.116], [-6.029, 7.069, 10.014], [0.083, 5.625, 10.121], [-1.987, 7.083, 10.053], [-1.976, 1.464, 10.095], [-6.136, 8.914, 11.579], [-2.38, 8.63, 11.932], [-4.231, 4.299, 12.086], [-8.232, 4.594, 12.126], [0.244, 4.17, 12.118], [-1.861, 2.695, 12.231], [-8.107, 10.047, 12.295], [-9.816, 8.043, 12.242], [-3.11, 7.326, 13.145], [-4.05, 6.091, 13.926], [-9.597, 5.752, 14.191], [1.019, 5.574, 14.172], [-3.506, 3.028, 14.285], [-0.188, 6.894, 14.845], [-5.481, 6.908, 14.983], [-10.855, 6.916, 15.03], [-6.167, 9.777, 15.098], [-4.931, 4.08, 15.136], [0.519, 4.024, 15.181], [-8.123, 6.245, 15.319], [2.499, 6.166, 15.371], [-2.117, 3.349, 15.552], [-2.915, 6.061, 15.553], [-0.392, 2.256, 15.76], [-7.051, 7.967, 15.757], [-1.824, 7.886, 15.758], [-6.443, 5.221, 15.834], [-7.802, 10.856, 15.84], [-8.813, 9.028, 15.942], [-1.113, 5.143, 15.881], [-3.49, 9.039, 15.983], [-4.923, 10.272, 16.795], [1.126, 7.236, 16.808], [-9.566, 7.264, 16.803], [1.773, 4.584, 16.817], [-4.218, 7.23, 16.822], [-3.553, 4.513, 16.862], [-4.685, 2.608, 17.406], [-5.969, 8.34, 17.467], [0.702, 2.635, 17.473], [-0.04, 5.476, 17.581], [-5.379, 5.463, 17.587], [-10.757, 5.467, 17.562], [-1.831, 6.548, 18.088], [-6.537, 3.54, 18.006], [-7.194, 6.583, 18.077], [-7.879, 9.22, 18.013], [-0.492, 0.918, 18.092], [-1.145, 3.533, 18.087], [-3.598, 7.508, 18.794], [-8.185, 4.729, 18.768], [-8.962, 7.523, 18.801], [2.513, 4.697, 18.794], [-2.256, 1.84, 18.796], [-2.798, 4.678, 18.814], [-3.605, 2.977, 19.968], [-4.284, 5.77, 19.873], [-4.972, 8.694, 19.891], [-9.645, 5.805, 19.931], [1.778, 3.027, 20.074], [1.101, 5.799, 19.987], [-5.495, 3.92, 19.856], [-6.142, 6.85, 19.901], [-6.864, 9.629, 19.86], [0.544, 1.207, 19.953], [-0.102, 3.971, 19.928], [-0.772, 6.845, 19.926], [-1.098, 5.242, 21.311], [-1.763, 8.112, 21.354], [-6.448, 5.205, 21.238], [-7.099, 8.108, 21.305], [-7.79, 10.873, 21.301], [-0.362, 2.474, 21.417], [-2.958, 6.238, 21.415], [-3.674, 9.016, 21.455], [-8.303, 6.225, 21.449], [-9.04, 8.975, 21.699], [2.421, 6.215, 21.542], [-2.373, 3.349, 21.529]]}, "structure_relaxed_in_r2scan": {"lattice_angstrom": [[4.01, 5.671, 0.0], [-12.029, 5.671, 0.0], [-1.873, 1.105, 39.338]], "species": ["Mo", "Mo", "Mo", "Mo", "Mo", "Mo", "N", "N", "N", "N", "N", "N", "Mo", "Mo", "Mo", "N", "N", "N", "N", "N", "Mo", "Mo", "Mo", "Mo", "Mo", "Mo", "Mo", "Mo", "N", "N", "N", "N", "N", "N", "N", "Ga", "As", "Ga", "Ga", "Ga", "As", "As", "As", "As", "As", "Ga", "As", "As", "Ga", "Ga", "Ga", "Ga", "Ga", "Ga", "Ga", "As", "As", "As", "As", "Ga", "As", "Ga", "As", "Ga", "As", "Ga", "As", "Ga", "As", "Ga", "As", "Ga", "As", "Ga", "As", "Ga", "As", "Ga", "As", "Ga", "As", "Ga", "As", "Ga", "As", "Ga", "As", "Ga", "As", "Ga", "As", "Ga", "As", "Ga", "As", "Ga", "As", "Ga", "As", "Ga", "As", "Ga", "As", "Ga", "As", "Ga", "As", "Ga", "As", "Ga", "As", "Ga", "As", "Ga", "As", "As", "As", "As", "As", "Ga", "Ga", "Ga", "Ga", "Ga", "Ga", "As", "Ga", "As", "Ga", "As", "As", "Ga", "Ga", "As", "As", "As", "Ga", "As", "Ga", "N", "Mo", "Mo", "Mo", "Mo", "N", "N", "N", "N", "N", "N", "N", "N", "N", "N", "Mo", "Mo", "Mo", "Mo", "Mo", "N", "Mo", "N", "Mo", "Mo", "Mo", "Mo", "Mo", "Mo", "N", "N", "N", "N", "N", "N", "Mo", "Mo", "Mo", "Mo", "Mo", "Mo", "N", "N", "N", "N", "N", "N", "Mo", "Mo", "Mo", "Mo", "Mo", "Mo", "N", "N", "N", "N", "N", "N", "Mo", "Mo", "Mo", "Mo", "Mo", "Mo", "N", "N", "N", "N", "N", "N"], "cartesian_positions_angstrom": [[-3.613, 8.813, -17.322], [-2.29, 3.183, -17.229], [-2.967, 5.807, -17.3], [2.385, 5.803, -17.278], [-9.014, 8.88, -17.216], [-8.238, 5.698, -17.226], [0.888, 7.022, -16.456], [-4.468, 7.038, -16.446], [-9.889, 7.044, -16.423], [-5.42, 9.597, -16.511], [1.259, 4.205, -16.366], [-4.179, 4.283, -16.406], [-6.379, 7.698, -15.627], [-0.846, 7.193, -15.364], [0.664, 2.496, -15.338], [-0.548, 0.8, -15.485], [-1.181, 3.398, -15.25], [-2.697, 8.624, -15.301], [-6.99, 5.787, -15.322], [-7.974, 8.889, -15.23], [-8.927, 6.839, -14.736], [-5.525, 4.447, -14.84], [-4.479, 9.913, -14.788], [-3.634, 6.905, -14.54], [-2.851, 4.466, -14.822], [1.781, 7.093, -14.486], [-7.991, 10.589, -14.407], [0.006, 4.894, -14.408], [-10.2, 5.267, -14.353], [-1.772, 6.076, -14.05], [-5.354, 8.092, -13.964], [-3.871, 2.757, -14.292], [1.654, 2.238, -13.785], [1.809, 5.428, -13.77], [-4.349, 5.255, -13.454], [-1.975, 2.599, -12.119], [-7.913, 4.43, -12.139], [-2.009, 8.675, -11.751], [-5.845, 8.584, -12.114], [1.872, 2.925, -11.978], [-8.007, 9.802, -11.974], [-0.163, 4.23, -11.925], [-3.96, 4.275, -11.864], [-10.056, 7.055, -10.062], [-5.99, 7.155, -10.078], [-7.989, 5.748, -10.05], [-1.994, 7.083, -9.944], [-2.029, 1.37, -9.993], [-8.03, 11.296, -10.024], [-0.015, 5.648, -9.973], [-4.03, 5.752, -9.925], [-10.029, 8.472, -8.04], [-6.008, 8.524, -8.031], [-2.0, 2.81, -8.018], [-2.011, 8.547, -7.98], [-8.015, 4.292, -8.053], [-8.031, 9.908, -8.013], [-3.993, 4.251, -8.005], [-0.003, 4.224, -7.997], [-8.019, 5.671, -6.015], [-6.015, 7.088, -6.015], [-4.01, 5.671, -6.015], [-2.005, 7.088, -6.015], [0.0, 0.0, -6.015], [-10.024, 7.088, -6.015], [0.0, 5.671, -6.015], [-2.005, 1.418, -6.015], [-6.015, 8.506, -4.01], [-8.019, 4.253, -4.01], [-6.015, 2.835, -4.01], [-4.01, 4.253, -4.01], [2.005, 2.835, -4.01], [-8.019, 9.924, -4.01], [-2.005, 2.835, -4.01], [0.0, 4.253, -4.01], [-8.019, 5.671, -2.005], [-6.015, 7.088, -2.005], [-4.01, 5.671, -2.005], [-2.005, 7.088, -2.005], [-12.029, 5.671, -2.005], [-10.024, 7.088, -2.005], [0.0, 5.671, -2.005], [-2.005, 1.418, -2.005], [-6.015, 8.506, 0.0], [-8.019, 4.253, 0.0], [-6.015, 2.835, 0.0], [-4.01, 4.253, 0.0], [2.005, 2.835, 0.0], [-8.019, 9.924, 0.0], [-2.005, 2.835, 0.0], [0.0, 4.253, 0.0], [-8.019, 5.671, 2.005], [-6.015, 7.088, 2.005], [-4.01, 5.671, 2.005], [-2.005, 7.088, 2.005], [0.0, 0.0, 2.005], [-10.024, 7.088, 2.005], [0.0, 5.671, 2.005], [-2.005, 1.418, 2.005], [-6.015, 8.506, 4.01], [-8.019, 4.253, 4.01], [-6.015, 2.835, 4.01], [-4.01, 4.253, 4.01], [-10.024, 8.506, 4.01], [-8.019, 9.924, 4.01], [-2.005, 2.835, 4.01], [0.0, 4.253, 4.01], [-8.019, 5.671, 6.015], [-6.015, 7.088, 6.015], [-4.01, 5.671, 6.015], [-2.005, 7.088, 6.015], [0.0, 0.0, 6.015], [-10.024, 7.088, 6.015], [0.0, 5.671, 6.015], [-2.005, 1.418, 6.015], [-4.009, 4.203, 7.985], [-8.003, 4.242, 8.01], [0.001, 4.278, 8.019], [-8.019, 9.949, 8.05], [-6.021, 8.523, 8.0], [-10.027, 8.534, 8.002], [-2.011, 8.469, 8.02], [-1.975, 2.811, 8.053], [-8.095, 5.736, 9.945], [-3.983, 5.641, 9.947], [-10.029, 7.161, 9.997], [-8.0, 11.361, 10.104], [-6.015, 7.061, 10.001], [0.089, 5.591, 10.104], [-1.984, 7.032, 10.011], [-1.984, 1.439, 10.096], [-6.086, 8.902, 11.591], [-2.341, 8.565, 11.893], [-4.174, 4.192, 11.984], [-8.154, 4.544, 12.078], [0.205, 4.112, 12.054], [-1.867, 2.675, 12.26], [-8.034, 10.118, 12.277], [-9.837, 8.05, 12.356], [-3.103, 7.277, 13.134], [-4.098, 6.028, 13.834], [-9.749, 5.572, 14.073], [0.966, 5.412, 14.181], [-3.616, 2.903, 14.275], [-0.378, 6.723, 14.495], [-5.699, 6.694, 14.747], [-11.091, 6.692, 14.879], [-6.242, 9.493, 14.77], [-5.135, 3.978, 14.874], [0.376, 3.757, 14.978], [-8.236, 6.117, 15.212], [2.433, 6.029, 15.363], [-2.306, 3.19, 15.663], [-2.988, 5.895, 15.449], [-0.59, 2.165, 15.656], [-7.194, 7.921, 15.54], [-1.927, 7.782, 15.546], [-6.588, 5.036, 15.694], [-7.866, 10.582, 15.625], [-9.059, 8.749, 15.876], [-1.203, 4.97, 15.715], [-3.69, 8.722, 15.896], [-5.131, 10.019, 16.53], [0.827, 6.958, 16.57], [-9.841, 6.943, 16.525], [1.538, 4.369, 16.603], [-4.584, 6.855, 16.578], [-3.87, 4.395, 16.659], [-4.84, 2.481, 17.25], [-6.141, 8.196, 17.283], [0.561, 2.455, 17.355], [-0.198, 5.299, 17.46], [-5.614, 5.198, 17.494], [-10.908, 5.213, 17.426], [-2.041, 6.43, 17.867], [-6.714, 3.317, 17.862], [-7.382, 6.406, 17.883], [-8.061, 8.97, 17.842], [-0.683, 0.719, 17.86], [-1.345, 3.327, 17.911], [-3.8, 7.292, 18.555], [-8.362, 4.533, 18.541], [-9.143, 7.277, 18.563], [2.353, 4.498, 18.587], [-2.445, 1.623, 18.534], [-3.005, 4.506, 18.579], [-3.875, 2.729, 19.709], [-4.531, 5.528, 19.648], [-5.242, 8.425, 19.624], [-9.91, 5.566, 19.615], [1.472, 2.737, 19.722], [0.791, 5.535, 19.664], [-5.731, 3.682, 19.736], [-6.36, 6.634, 19.677], [-7.1, 9.4, 19.7], [0.273, 0.994, 19.687], [-0.37, 3.72, 19.724], [-1.014, 6.651, 19.694], [-1.313, 5.068, 21.095], [-2.042, 7.927, 21.232], [-6.636, 5.071, 21.082], [-7.286, 7.914, 21.168], [-7.996, 10.743, 21.057], [-0.591, 2.255, 21.223], [-3.191, 5.952, 21.194], [-3.99, 8.7, 21.163], [-8.523, 5.94, 21.14], [-9.305, 8.642, 21.319], [2.166, 5.918, 21.22], [-2.632, 3.048, 21.237]]}}], "notes_on_the_results": {"notes": ["the relaxation of cells 2 and 3 stopped before it had settled, so those values aren't a fully relaxed interface's", "at this strain the contact's ideal crystal is unstable, and distorts in the cell as it does in the bulk; the interface energy is rough, since a thin film needn't distort just as that bulk does, and each 0.03 eV an atom between them is worth about 0.3 J/m², or 27% of the interface energy", "the search could add or remove atoms at the chemical potentials given, as if from a reservoir, and the interface energy includes what that gained; had the two crystals been their only source, with pure elements left over, the same cells would give 1.28 J/m², or less if those elements reacted in turn", "the learned potential has this contact's own cell up to 44% from r²SCAN's, so its choice of cells is less sure", "the calculated gap is 0.2 to 0.4 eV narrower than the measured one"]}, "run_times": ["structure search with the learned potential PET-MAD, 4 runs (210 to 319 atoms): 1,094 to 1,219 s each on 16 vCPUs (AMD EPYC, Intel Xeon).", "r²SCAN relaxation in our DFT code, 2 runs (298 to 319 atoms): 1,341 to 1,803 s each on 60 vCPUs (AMD EPYC, Intel Xeon).", "r²SCAN single point in our DFT code (319 atoms): 995 s on 60 vCPUs (AMD EPYC).", "r²SCAN relaxation in our DFT code, 2 runs (210 to 223 atoms): 1,189 to 1,887 s each on 16 vCPUs (AMD EPYC, Intel Xeon).", "r²SCAN single point in our DFT code, 3 runs (210 to 298 atoms): 100 to 232 s each on 60 vCPUs (AMD EPYC).", "relaxation of the strained bulk contact with the learned potential PET-MAD, 4 runs (2 atoms): 14 to 15 s each on 4 vCPUs (AMD EPYC).", "relaxations of a shaken bulk supercell with the learned potential PET-MAD, 4 runs (72 to 96 atoms): 122 to 154 s each on 16 vCPUs (AMD EPYC).", "r²SCAN relaxation of a bulk supercell of the contact in our DFT code, 4 runs (72 to 96 atoms): 124 to 879 s each on 16 vCPUs (AMD EPYC, Intel Xeon).", "r²SCAN single point of a bulk supercell of the contact in our DFT code, 8 runs (72 to 96 atoms): 18 to 570 s each on 16 vCPUs (AMD EPYC, Intel Xeon).", "r²SCAN single points of the bulk references in our DFT code (2 atoms): 6 s on 16 vCPUs (AMD EPYC)."]}